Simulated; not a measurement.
{"material": "Y in Mo at 550 K", "family": "solutes at the grain boundaries of liners, plugs and other chip metals", "design": {"metal": "Mo", "solute": "Y", "kelvin": 550}, "subject": "A solute's segregation to high-angle grain boundaries of a metal", "method": "The DFT code: r²SCAN with PAW at 420 eV and Gaussian smearing of 0.2 eV, extrapolated to none, with spin where the host is Co, and a starting spin on solutes that may keep one. One solute lies in a crystal of 96 to 128 atoms, or at one of three high-angle boundaries in a periodic bicrystal of 80 to 112. The learned potential PET-OMat (or PET-MAD, for Ti, and for O and F in Co, Mo and W) picks up to four sites at each, and DFT relaxes them. The boundaries' widths, the harmonic vibrations and the thermal expansion come from such a potential. White and Coghlan's isotherm combines the sites. Each energy is corrected, from DFT's stress, for the strain that the cell would release if the grain could swell or the boundary widen. The boundary's stiffness is the potential's.", "check_against_measurements": {"summary": "No usable free energy of one solute was found measured in any of these metals, so the checks are on others. On fourteen pairs in Cu, Ni, Al, Pt and Nb, the change between two solutes was 0.28 eV off, against 0.46 for predicting no change, and on ten in Fe it was 0.55 against 0.35, mostly since P and S were 1.1 and 0.7 eV too strong, with nearly every large change in the right direction. The measured values were about 0.6 of ours, so the error grows with the strength. Four pairs in hcp metals were checked, which is too few for a verdict. Ca and Y in Mg (−0.37 and −0.25 eV) were near the −0.32 and −0.27 that we derived from single boundaries' profiles (Mouhib 2024, whose own value from the peak is about −0.16, and Robson 2016). Co and Cr in Zr were too strong by 1.2 and 0.5 eV, against tracer diffusion's −0.07 and 0 (Corvalán Moya 2007), and the cause is unchecked. In an as-grown Ru film, which needn't be at equilibrium, one impurity that segregates in our calculation wasn't enriched at the boundaries (Wang and co-workers). Nothing checks the deepest site or the added volume, and the clean boundaries' energies, which the reports print, failed a check against hot metals, by threefold in W and Mo.", "properties": {"free energy of segregation to the boundaries": {"bar": "unchecked", "least_change_taken_as_resolved": "0.7 eV"}}, "failed": {"a clean boundary's energy": "an error in a change of 0.60 in the logarithm, against a bar of 0.30 and 0.50 for predicting no change"}}, "limits": "Three ordered boundaries stand for a polycrystal's. The sites fill independently, so solutes neither attract nor repel one another, beyond their own images 5 to 10 Å away. Whether the solute would dissolve or precipitate isn't tested. A site is set aside if the boundary rebuilds around it and stays so without the solute. In the small cell one grain can slide about 1 Å towards a solute. Such sites are kept, and their number is rough. A solute with no preference comes out near −0.05 eV, since the sites that are counted can make several monolayers. The boundaries in Ti, hcp Co and Au include twins or other boundaries of low energy, since some that are more general rebuild in the potential. r²SCAN in the DFT code gives hcp Co a fault of −75 mJ/m², against a measured 27 (Korner 1983), and magnetises Pd, which is held nonmagnetic here. The causes are unchecked. A solute with spin starts from one state in each cell, and no lower one is sought. In test cells of non-magnetic metals, of which only Cu's had a grain boundary, other starts lowered none by more than 0.13 eV, except Co in Au (0.7 eV). At the twist boundaries of Ti and hcp Co, the k-mesh lacks some of the cell's symmetry along its long axis, which the DFT code may warn of. The effect wasn't measured.", "values": [{"property": "volume that one dissolved atom adds", "value": 7.679, "unit": "Å³"}, {"property": "free energy of segregation to the boundaries", "value": -1.457, "unit": "eV"}, {"property": "segregation energy at the deepest site that was calculated", "value": -1.932, "unit": "eV"}], "free_energy_of_segregation_eV_by_kelvin": {"400": -1.439, "500": -1.451, "600": -1.463, "700": -1.476, "800": -1.487, "900": -1.498}, "report": "Mo is bcc here, with a = 3.151 Å and a bulk modulus of 271 GPa.\nIn the grain, Y (in place of one Mo, 14 neighbours at 2.81–3.19 Å and the next at 4.47) changes the volume by +7.68 Å³, or +49% of one Mo atom's. The learned potential PET-OMat relaxed that cell, and r²SCAN's forces on it were too small to ask for a further step.\nThe energy to move one Y from the grain to each site, without vibrations, so that a negative one attracts it. The learned potential PET-OMat picked and first relaxed these sites, and r²SCAN in the DFT code relaxed them further wherever its forces asked for that. A site's number names a place in that clean boundary, and is the same for every solute in this metal. Its count can take in other sites that are nearly alike.\n  Σ3(111) tilt, clean 2.05 J/m² at 0 K:\n    -1.39 eV, counted as 5.8 sites/nm² (in place of one Mo, 0.0 Å from site 3, 14 neighbours at 2.91–3.33 Å and the next at 4.46)\n    -1.38 eV, counted as 11.6 sites/nm² (in place of one Mo, 0.5 Å from site 2, 17 neighbours at 2.77–3.73 Å and the next at 4.48)\n  Σ5(310) tilt, clean 1.83 J/m² at 0 K:\n    -1.06 eV, counted as 6.4 sites/nm² (in place of one Mo, 0.1 Å from site 1, 14 neighbours at 2.74–3.37 Å and the next at 4.07)\n    -0.58 eV, counted as 12.7 sites/nm² (in place of one Mo, 0.3 Å from site 2, with like sites only 2.54 Å apart, 13 neighbours at 2.59–3.31 Å and the next at 3.67)\n  Σ5(210) tilt, clean 2.24 J/m² at 0 K:\n    -1.93 eV, counted as 4.5 sites/nm² (in place of one Mo, 0.2 Å from site 2, 16 neighbours at 2.94–3.56 Å and the next at 4.56)\nTo the three boundaries together, at 550 K and a quarter of a monolayer, the free energy of segregation is -1.46 eV. It would be -1.36 without the vibrations and thermal expansion, which are the learned potential's, on the structures that it relaxed.", "cells": [{"cell": "clean grain", "k_mesh": [6, 6, 6], "energy_eV": -635852.1504372944, "stress_GPa": [[0.0661, 0.0, -0.0], [0.0, 0.0661, 0.0], [-0.0, 0.0, 0.0661]], "total_site_moment_bohr_magnetons": 0.0, "start_made_by": "the ideal lattice", "start_angstrom": {"symbols": ["Mo", "Mo", "Mo", "Mo", "Mo", "Mo", "Mo", "Mo", "Mo", "Mo", "Mo", "Mo", "Mo", "Mo", "Mo", "Mo", "Mo", "Mo", "Mo", "Mo", "Mo", "Mo", "Mo", "Mo", "Mo", "Mo", "Mo", "Mo", "Mo", "Mo", "Mo", "Mo", "Mo", "Mo", "Mo", "Mo", "Mo", "Mo", "Mo", "Mo", "Mo", "Mo", "Mo", "Mo", "Mo", "Mo", "Mo", "Mo", "Mo", "Mo", "Mo", "Mo", "Mo", "Mo", "Mo", "Mo", "Mo", "Mo", "Mo", "Mo", "Mo", "Mo", "Mo", "Mo", "Mo", "Mo", "Mo", "Mo", "Mo", "Mo", "Mo", "Mo", "Mo", "Mo", "Mo", "Mo", "Mo", "Mo", "Mo", "Mo", "Mo", "Mo", "Mo", "Mo", "Mo", "Mo", "Mo", "Mo", "Mo", "Mo", "Mo", "Mo", "Mo", "Mo", "Mo", "Mo", "Mo", "Mo", "Mo", "Mo", "Mo", "Mo", "Mo", "Mo", "Mo", "Mo", "Mo", "Mo", "Mo", "Mo", "Mo", "Mo", "Mo", "Mo", "Mo", "Mo", "Mo", "Mo", "Mo", "Mo", "Mo", "Mo", "Mo", "Mo", "Mo", "Mo", "Mo", "Mo"], "cell": [[12.6044, 0.0, 0.0], [0.0, 12.6044, 0.0], [0.0, 0.0, 12.6044]], "positions": [[0.0, 0.0, 0.0], [1.57555, 1.57555, 1.57555], [0.0, 0.0, 3.1511], [1.57555, 1.57555, 4.72665], [0.0, 0.0, 6.3022], [1.57555, 1.57555, 7.87775], [0.0, 0.0, 9.4533], [1.57555, 1.57555, 11.02885], [0.0, 3.1511, 0.0], [1.57555, 4.72665, 1.57555], [0.0, 3.1511, 3.1511], [1.57555, 4.72665, 4.72665], [0.0, 3.1511, 6.3022], [1.57555, 4.72665, 7.87775], [0.0, 3.1511, 9.4533], [1.57555, 4.72665, 11.02885], [0.0, 6.3022, 0.0], [1.57555, 7.87775, 1.57555], [0.0, 6.3022, 3.1511], [1.57555, 7.87775, 4.72665], [0.0, 6.3022, 6.3022], [1.57555, 7.87775, 7.87775], [0.0, 6.3022, 9.4533], [1.57555, 7.87775, 11.02885], [0.0, 9.4533, 0.0], [1.57555, 11.02885, 1.57555], [0.0, 9.4533, 3.1511], [1.57555, 11.02885, 4.72665], [0.0, 9.4533, 6.3022], [1.57555, 11.02885, 7.87775], [0.0, 9.4533, 9.4533], [1.57555, 11.02885, 11.02885], [3.1511, 0.0, 0.0], [4.72665, 1.57555, 1.57555], [3.1511, 0.0, 3.1511], [4.72665, 1.57555, 4.72665], [3.1511, 0.0, 6.3022], [4.72665, 1.57555, 7.87775], [3.1511, 0.0, 9.4533], [4.72665, 1.57555, 11.02885], [3.1511, 3.1511, 0.0], [4.72665, 4.72665, 1.57555], [3.1511, 3.1511, 3.1511], [4.72665, 4.72665, 4.72665], [3.1511, 3.1511, 6.3022], [4.72665, 4.72665, 7.87775], [3.1511, 3.1511, 9.4533], [4.72665, 4.72665, 11.02885], [3.1511, 6.3022, 0.0], [4.72665, 7.87775, 1.57555], [3.1511, 6.3022, 3.1511], [4.72665, 7.87775, 4.72665], [3.1511, 6.3022, 6.3022], [4.72665, 7.87775, 7.87775], [3.1511, 6.3022, 9.4533], [4.72665, 7.87775, 11.02885], [3.1511, 9.4533, 0.0], [4.72665, 11.02885, 1.57555], [3.1511, 9.4533, 3.1511], [4.72665, 11.02885, 4.72665], [3.1511, 9.4533, 6.3022], [4.72665, 11.02885, 7.87775], [3.1511, 9.4533, 9.4533], [4.72665, 11.02885, 11.02885], [6.3022, 0.0, 0.0], [7.87775, 1.57555, 1.57555], [6.3022, 0.0, 3.1511], [7.87775, 1.57555, 4.72665], [6.3022, 0.0, 6.3022], [7.87775, 1.57555, 7.87775], [6.3022, 0.0, 9.4533], [7.87775, 1.57555, 11.02885], [6.3022, 3.1511, 0.0], [7.87775, 4.72665, 1.57555], [6.3022, 3.1511, 3.1511], [7.87775, 4.72665, 4.72665], [6.3022, 3.1511, 6.3022], [7.87775, 4.72665, 7.87775], [6.3022, 3.1511, 9.4533], [7.87775, 4.72665, 11.02885], [6.3022, 6.3022, 0.0], [7.87775, 7.87775, 1.57555], [6.3022, 6.3022, 3.1511], [7.87775, 7.87775, 4.72665], [6.3022, 6.3022, 6.3022], [7.87775, 7.87775, 7.87775], [6.3022, 6.3022, 9.4533], [7.87775, 7.87775, 11.02885], [6.3022, 9.4533, 0.0], [7.87775, 11.02885, 1.57555], [6.3022, 9.4533, 3.1511], [7.87775, 11.02885, 4.72665], [6.3022, 9.4533, 6.3022], [7.87775, 11.02885, 7.87775], [6.3022, 9.4533, 9.4533], [7.87775, 11.02885, 11.02885], [9.4533, 0.0, 0.0], [11.02885, 1.57555, 1.57555], [9.4533, 0.0, 3.1511], [11.02885, 1.57555, 4.72665], [9.4533, 0.0, 6.3022], [11.02885, 1.57555, 7.87775], [9.4533, 0.0, 9.4533], [11.02885, 1.57555, 11.02885], [9.4533, 3.1511, 0.0], [11.02885, 4.72665, 1.57555], [9.4533, 3.1511, 3.1511], [11.02885, 4.72665, 4.72665], [9.4533, 3.1511, 6.3022], [11.02885, 4.72665, 7.87775], [9.4533, 3.1511, 9.4533], [11.02885, 4.72665, 11.02885], [9.4533, 6.3022, 0.0], [11.02885, 7.87775, 1.57555], [9.4533, 6.3022, 3.1511], [11.02885, 7.87775, 4.72665], [9.4533, 6.3022, 6.3022], [11.02885, 7.87775, 7.87775], [9.4533, 6.3022, 9.4533], [11.02885, 7.87775, 11.02885], [9.4533, 9.4533, 0.0], [11.02885, 11.02885, 1.57555], [9.4533, 9.4533, 3.1511], [11.02885, 11.02885, 4.72665], [9.4533, 9.4533, 6.3022], [11.02885, 11.02885, 7.87775], [9.4533, 9.4533, 9.4533], [11.02885, 11.02885, 11.02885]]}, "relaxed_by_dft_angstrom": {"symbols": ["Mo", "Mo", "Mo", "Mo", "Mo", "Mo", "Mo", "Mo", "Mo", "Mo", "Mo", "Mo", "Mo", "Mo", "Mo", "Mo", "Mo", "Mo", "Mo", "Mo", "Mo", "Mo", "Mo", "Mo", "Mo", "Mo", "Mo", "Mo", "Mo", "Mo", "Mo", "Mo", "Mo", "Mo", "Mo", "Mo", "Mo", "Mo", "Mo", "Mo", "Mo", "Mo", "Mo", "Mo", "Mo", "Mo", "Mo", "Mo", "Mo", "Mo", "Mo", "Mo", "Mo", "Mo", "Mo", "Mo", "Mo", "Mo", "Mo", "Mo", "Mo", "Mo", "Mo", "Mo", "Mo", "Mo", "Mo", "Mo", "Mo", "Mo", "Mo", "Mo", "Mo", "Mo", "Mo", "Mo", "Mo", "Mo", "Mo", "Mo", "Mo", "Mo", "Mo", "Mo", "Mo", "Mo", "Mo", "Mo", "Mo", "Mo", "Mo", "Mo", "Mo", "Mo", "Mo", "Mo", "Mo", "Mo", "Mo", "Mo", "Mo", "Mo", "Mo", "Mo", "Mo", "Mo", "Mo", "Mo", "Mo", "Mo", "Mo", "Mo", "Mo", "Mo", "Mo", "Mo", "Mo", "Mo", "Mo", "Mo", "Mo", "Mo", "Mo", "Mo", "Mo", "Mo", "Mo", "Mo"], "cell": [[12.6044, 0.0, 0.0], [0.0, 12.6044, 0.0], [0.0, 0.0, 12.6044]], "positions": [[0.0, 0.0, 0.0], [1.57555, 1.57555, 1.57555], [0.0, 0.0, 3.1511], [1.57555, 1.57555, 4.72665], [0.0, 0.0, 6.3022], [1.57555, 1.57555, 7.87775], [0.0, 0.0, 9.4533], [1.57555, 1.57555, 11.02885], [0.0, 3.1511, 0.0], [1.57555, 4.72665, 1.57555], [0.0, 3.1511, 3.1511], [1.57555, 4.72665, 4.72665], [0.0, 3.1511, 6.3022], [1.57555, 4.72665, 7.87775], [0.0, 3.1511, 9.4533], [1.57555, 4.72665, 11.02885], [0.0, 6.3022, 0.0], [1.57555, 7.87775, 1.57555], [0.0, 6.3022, 3.1511], [1.57555, 7.87775, 4.72665], [0.0, 6.3022, 6.3022], [1.57555, 7.87775, 7.87775], [0.0, 6.3022, 9.4533], [1.57555, 7.87775, 11.02885], [0.0, 9.4533, 0.0], [1.57555, 11.02885, 1.57555], [0.0, 9.4533, 3.1511], [1.57555, 11.02885, 4.72665], [0.0, 9.4533, 6.3022], [1.57555, 11.02885, 7.87775], [0.0, 9.4533, 9.4533], [1.57555, 11.02885, 11.02885], [3.1511, 0.0, 0.0], [4.72665, 1.57555, 1.57555], [3.1511, 0.0, 3.1511], [4.72665, 1.57555, 4.72665], [3.1511, 0.0, 6.3022], [4.72665, 1.57555, 7.87775], [3.1511, 0.0, 9.4533], [4.72665, 1.57555, 11.02885], [3.1511, 3.1511, 0.0], [4.72665, 4.72665, 1.57555], [3.1511, 3.1511, 3.1511], [4.72665, 4.72665, 4.72665], [3.1511, 3.1511, 6.3022], [4.72665, 4.72665, 7.87775], [3.1511, 3.1511, 9.4533], [4.72665, 4.72665, 11.02885], [3.1511, 6.3022, 0.0], [4.72665, 7.87775, 1.57555], [3.1511, 6.3022, 3.1511], [4.72665, 7.87775, 4.72665], [3.1511, 6.3022, 6.3022], [4.72665, 7.87775, 7.87775], [3.1511, 6.3022, 9.4533], [4.72665, 7.87775, 11.02885], [3.1511, 9.4533, 0.0], [4.72665, 11.02885, 1.57555], [3.1511, 9.4533, 3.1511], [4.72665, 11.02885, 4.72665], [3.1511, 9.4533, 6.3022], [4.72665, 11.02885, 7.87775], [3.1511, 9.4533, 9.4533], [4.72665, 11.02885, 11.02885], [6.3022, 0.0, 0.0], [7.87775, 1.57555, 1.57555], [6.3022, 0.0, 3.1511], [7.87775, 1.57555, 4.72665], [6.3022, 0.0, 6.3022], [7.87775, 1.57555, 7.87775], [6.3022, 0.0, 9.4533], [7.87775, 1.57555, 11.02885], [6.3022, 3.1511, 0.0], [7.87775, 4.72665, 1.57555], [6.3022, 3.1511, 3.1511], [7.87775, 4.72665, 4.72665], [6.3022, 3.1511, 6.3022], [7.87775, 4.72665, 7.87775], [6.3022, 3.1511, 9.4533], [7.87775, 4.72665, 11.02885], [6.3022, 6.3022, 0.0], [7.87775, 7.87775, 1.57555], [6.3022, 6.3022, 3.1511], [7.87775, 7.87775, 4.72665], [6.3022, 6.3022, 6.3022], [7.87775, 7.87775, 7.87775], [6.3022, 6.3022, 9.4533], [7.87775, 7.87775, 11.02885], [6.3022, 9.4533, 0.0], [7.87775, 11.02885, 1.57555], [6.3022, 9.4533, 3.1511], [7.87775, 11.02885, 4.72665], [6.3022, 9.4533, 6.3022], [7.87775, 11.02885, 7.87775], [6.3022, 9.4533, 9.4533], [7.87775, 11.02885, 11.02885], [9.4533, 0.0, 0.0], [11.02885, 1.57555, 1.57555], [9.4533, 0.0, 3.1511], [11.02885, 1.57555, 4.72665], [9.4533, 0.0, 6.3022], [11.02885, 1.57555, 7.87775], [9.4533, 0.0, 9.4533], [11.02885, 1.57555, 11.02885], [9.4533, 3.1511, 0.0], [11.02885, 4.72665, 1.57555], [9.4533, 3.1511, 3.1511], [11.02885, 4.72665, 4.72665], [9.4533, 3.1511, 6.3022], [11.02885, 4.72665, 7.87775], [9.4533, 3.1511, 9.4533], [11.02885, 4.72665, 11.02885], [9.4533, 6.3022, 0.0], [11.02885, 7.87775, 1.57555], [9.4533, 6.3022, 3.1511], [11.02885, 7.87775, 4.72665], [9.4533, 6.3022, 6.3022], [11.02885, 7.87775, 7.87775], [9.4533, 6.3022, 9.4533], [11.02885, 7.87775, 11.02885], [9.4533, 9.4533, 0.0], [11.02885, 11.02885, 1.57555], [9.4533, 9.4533, 3.1511], [11.02885, 11.02885, 4.72665], [9.4533, 9.4533, 6.3022], [11.02885, 11.02885, 7.87775], [9.4533, 9.4533, 9.4533], [11.02885, 11.02885, 11.02885]]}}, {"cell": "grain with one Y", "site": "in place of one Mo, 14 neighbours at 2.81–3.19 Å and the next at 4.47", "energy_from_the_grain_eV": 0.0, "k_mesh": [6, 6, 6], "energy_eV": -634742.6250512257, "stress_GPa": [[-0.9724, -0.0, -0.0], [-0.0, -0.9724, -0.0], [-0.0, -0.0, -0.9724]], "total_site_moment_bohr_magnetons": 0.0, "start_made_by": "relaxation in the learned potential PET-OMat", "start_angstrom": {"symbols": ["Y", "Mo", "Mo", "Mo", "Mo", "Mo", "Mo", "Mo", "Mo", "Mo", "Mo", "Mo", "Mo", "Mo", "Mo", "Mo", "Mo", "Mo", "Mo", "Mo", "Mo", "Mo", "Mo", "Mo", "Mo", "Mo", "Mo", "Mo", "Mo", "Mo", "Mo", "Mo", "Mo", "Mo", "Mo", "Mo", "Mo", "Mo", "Mo", "Mo", "Mo", "Mo", "Mo", "Mo", "Mo", "Mo", "Mo", "Mo", "Mo", "Mo", "Mo", "Mo", "Mo", "Mo", "Mo", "Mo", "Mo", "Mo", "Mo", "Mo", "Mo", "Mo", "Mo", "Mo", "Mo", "Mo", "Mo", "Mo", "Mo", "Mo", "Mo", "Mo", "Mo", "Mo", "Mo", "Mo", "Mo", "Mo", "Mo", "Mo", "Mo", "Mo", "Mo", "Mo", "Mo", "Mo", "Mo", "Mo", "Mo", "Mo", "Mo", "Mo", "Mo", "Mo", "Mo", "Mo", "Mo", "Mo", "Mo", "Mo", "Mo", "Mo", "Mo", "Mo", "Mo", "Mo", "Mo", "Mo", "Mo", "Mo", "Mo", "Mo", "Mo", "Mo", "Mo", "Mo", "Mo", "Mo", "Mo", "Mo", "Mo", "Mo", "Mo", "Mo", "Mo", "Mo", "Mo", "Mo"], "cell": [[12.6044, 0.0, 0.0], [0.0, 12.6044, 0.0], [0.0, 0.0, 12.6044]], "positions": [[0.000457, 0.001355, 0.004553], [1.624503, 1.625401, 1.628599], [0.000457, 0.001355, 3.189971], [1.577808, 1.578706, 4.745005], [0.000457, 0.001355, 6.306753], [1.577808, 1.578706, 7.8685], [0.000457, 0.001355, 9.423535], [1.624503, 1.625401, 10.984907], [0.000457, 3.186773, 0.004553], [1.577808, 4.741808, 1.581903], [0.000457, 3.162086, 3.165284], [1.577183, 4.729429, 4.732626], [0.000457, 3.154155, 6.306753], [1.577183, 4.729429, 7.88088], [0.000457, 3.162086, 9.448222], [1.577808, 4.741808, 11.031602], [0.000457, 6.303555, 0.004553], [1.577808, 7.865303, 1.581903], [0.000457, 6.303555, 3.157353], [1.577183, 7.877682, 4.732626], [0.000457, 6.303555, 6.306753], [1.577183, 7.877682, 7.88088], [0.000457, 6.303555, 9.456153], [1.577808, 7.865303, 11.031602], [0.000457, 9.420338, 0.004553], [1.624503, 10.981709, 1.628599], [0.000457, 9.445025, 3.165284], [1.577808, 11.028405, 4.745005], [0.000457, 9.452955, 6.306753], [1.577808, 11.028405, 7.8685], [0.000457, 9.445025, 9.448222], [1.624503, 10.981709, 10.984907], [3.185875, 0.001355, 0.004553], [4.74091, 1.578706, 1.581903], [3.161188, 0.001355, 3.165284], [4.72853, 1.578081, 4.732626], [3.153257, 0.001355, 6.306753], [4.72853, 1.578081, 7.88088], [3.161188, 0.001355, 9.448222], [4.74091, 1.578706, 11.031602], [3.161188, 3.162086, 0.004553], [4.72853, 4.729429, 1.581279], [3.149522, 3.15042, 3.153617], [4.729878, 4.730776, 4.733974], [3.153616, 3.154514, 6.306753], [4.729878, 4.730776, 7.879532], [3.149522, 3.15042, 9.459888], [4.72853, 4.729429, 11.032227], [3.153257, 6.303555, 0.004553], [4.72853, 7.877682, 1.581279], [3.153616, 6.303555, 3.157711], [4.729878, 7.876335, 4.733974], [3.152792, 6.303555, 6.306753], [4.729878, 7.876335, 7.879532], [3.153616, 6.303555, 9.455794], [4.72853, 7.877682, 11.032227], [3.161188, 9.445025, 0.004553], [4.74091, 11.028405, 1.581903], [3.149522, 9.456691, 3.153617], [4.72853, 11.029029, 4.732626], [3.153616, 9.452597, 6.306753], [4.72853, 11.029029, 7.88088], [3.149522, 9.456691, 9.459888], [4.74091, 11.028405, 11.031602], [6.302657, 0.001355, 0.004553], [7.864405, 1.578706, 1.581903], [6.302657, 0.001355, 3.157353], [7.876784, 1.578081, 4.732626], [6.302657, 0.001355, 6.306753], [7.876784, 1.578081, 7.88088], [6.302657, 0.001355, 9.456153], [7.864405, 1.578706, 11.031602], [6.302657, 3.154155, 0.004553], [7.876784, 4.729429, 1.581279], [6.302657, 3.154514, 3.157711], [7.875436, 4.730776, 4.733974], [6.302657, 3.15369, 6.306753], [7.875436, 4.730776, 7.879532], [6.302657, 3.154514, 9.455794], [7.876784, 4.729429, 11.032227], [6.302657, 6.303555, 0.004553], [7.876784, 7.877682, 1.581279], [6.302657, 6.303555, 3.156887], [7.875436, 7.876335, 4.733974], [6.302657, 6.303555, 6.306753], [7.875436, 7.876335, 7.879532], [6.302657, 6.303555, 9.456618], [7.876784, 7.877682, 11.032227], [6.302657, 9.452955, 0.004553], [7.864405, 11.028405, 1.581903], [6.302657, 9.452597, 3.157711], [7.876784, 11.029029, 4.732626], [6.302657, 9.453421, 6.306753], [7.876784, 11.029029, 7.88088], [6.302657, 9.452597, 9.455794], [7.864405, 11.028405, 11.031602], [9.419439, 0.001355, 0.004553], [10.980811, 1.625401, 1.628599], [9.444126, 0.001355, 3.165284], [11.027507, 1.578706, 4.745005], [9.452057, 0.001355, 6.306753], [11.027507, 1.578706, 7.8685], [9.444126, 0.001355, 9.448222], [10.980811, 1.625401, 10.984907], [9.444126, 3.162086, 0.004553], [11.027507, 4.741808, 1.581903], [9.455793, 3.15042, 3.153617], [11.028131, 4.729429, 4.732626], [9.451699, 3.154514, 6.306753], [11.028131, 4.729429, 7.88088], [9.455793, 3.15042, 9.459888], [11.027507, 4.741808, 11.031602], [9.452057, 6.303555, 0.004553], [11.027507, 7.865303, 1.581903], [9.451699, 6.303555, 3.157711], [11.028131, 7.877682, 4.732626], [9.452523, 6.303555, 6.306753], [11.028131, 7.877682, 7.88088], [9.451699, 6.303555, 9.455794], [11.027507, 7.865303, 11.031602], [9.444126, 9.445025, 0.004553], [10.980811, 10.981709, 1.628599], [9.455793, 9.456691, 3.153617], [11.027507, 11.028405, 4.745005], [9.451699, 9.452597, 6.306753], [11.027507, 11.028405, 7.8685], [9.455793, 9.456691, 9.459888], [10.980811, 10.981709, 10.984907]]}, "relaxed_by_dft_angstrom": {"symbols": ["Y", "Mo", "Mo", "Mo", "Mo", "Mo", "Mo", "Mo", "Mo", "Mo", "Mo", "Mo", "Mo", "Mo", "Mo", "Mo", "Mo", "Mo", "Mo", "Mo", "Mo", "Mo", "Mo", "Mo", "Mo", "Mo", "Mo", "Mo", "Mo", "Mo", "Mo", "Mo", "Mo", "Mo", "Mo", "Mo", "Mo", "Mo", "Mo", "Mo", "Mo", "Mo", "Mo", "Mo", "Mo", "Mo", "Mo", "Mo", "Mo", "Mo", "Mo", "Mo", "Mo", "Mo", "Mo", "Mo", "Mo", "Mo", "Mo", "Mo", "Mo", "Mo", "Mo", "Mo", "Mo", "Mo", "Mo", "Mo", "Mo", "Mo", "Mo", "Mo", "Mo", "Mo", "Mo", "Mo", "Mo", "Mo", "Mo", "Mo", "Mo", "Mo", "Mo", "Mo", "Mo", "Mo", "Mo", "Mo", "Mo", "Mo", "Mo", "Mo", "Mo", "Mo", "Mo", "Mo", "Mo", "Mo", "Mo", "Mo", "Mo", "Mo", "Mo", "Mo", "Mo", "Mo", "Mo", "Mo", "Mo", "Mo", "Mo", "Mo", "Mo", "Mo", "Mo", "Mo", "Mo", "Mo", "Mo", "Mo", "Mo", "Mo", "Mo", "Mo", "Mo", "Mo", "Mo", "Mo"], "cell": [[12.6044, 0.0, 0.0], [0.0, 12.6044, 0.0], [0.0, 0.0, 12.6044]], "positions": [[0.000457, 0.001355, 0.004553], [1.624503, 1.625401, 1.628599], [0.000457, 0.001355, 3.189971], [1.577808, 1.578706, 4.745005], [0.000457, 0.001355, 6.306753], [1.577808, 1.578706, 7.8685], [0.000457, 0.001355, 9.423535], [1.624503, 1.625401, 10.984907], [0.000457, 3.186773, 0.004553], [1.577808, 4.741808, 1.581903], [0.000457, 3.162086, 3.165284], [1.577183, 4.729428, 4.732626], [0.000457, 3.154155, 6.306753], [1.577183, 4.729428, 7.88088], [0.000457, 3.162086, 9.448222], [1.577808, 4.741808, 11.031602], [0.000457, 6.303555, 0.004553], [1.577808, 7.865303, 1.581903], [0.000457, 6.303555, 3.157353], [1.577183, 7.877682, 4.732626], [0.000457, 6.303555, 6.306753], [1.577183, 7.877682, 7.88088], [0.000457, 6.303555, 9.456153], [1.577808, 7.865303, 11.031602], [0.000457, 9.420337, 0.004553], [1.624503, 10.981709, 1.628599], [0.000457, 9.445024, 3.165284], [1.577808, 11.028405, 4.745005], [0.000457, 9.452955, 6.306753], [1.577808, 11.028405, 7.8685], [0.000457, 9.445024, 9.448222], [1.624503, 10.981709, 10.984907], [3.185875, 0.001355, 0.004553], [4.74091, 1.578706, 1.581903], [3.161188, 0.001355, 3.165284], [4.72853, 1.578081, 4.732626], [3.153257, 0.001355, 6.306753], [4.72853, 1.578081, 7.88088], [3.161188, 0.001355, 9.448222], [4.74091, 1.578706, 11.031602], [3.161188, 3.162086, 0.004553], [4.72853, 4.729428, 1.581279], [3.149522, 3.15042, 3.153617], [4.729878, 4.730776, 4.733974], [3.153616, 3.154514, 6.306753], [4.729878, 4.730776, 7.879532], [3.149522, 3.15042, 9.459888], [4.72853, 4.729428, 11.032227], [3.153257, 6.303555, 0.004553], [4.72853, 7.877682, 1.581279], [3.153616, 6.303555, 3.157711], [4.729878, 7.876334, 4.733974], [3.152792, 6.303555, 6.306753], [4.729878, 7.876334, 7.879532], [3.153616, 6.303555, 9.455794], [4.72853, 7.877682, 11.032227], [3.161188, 9.445024, 0.004553], [4.74091, 11.028405, 1.581903], [3.149522, 9.456691, 3.153617], [4.72853, 11.029029, 4.732626], [3.153616, 9.452597, 6.306753], [4.72853, 11.029029, 7.88088], [3.149522, 9.456691, 9.459888], [4.74091, 11.028405, 11.031602], [6.302657, 0.001355, 0.004553], [7.864405, 1.578706, 1.581903], [6.302657, 0.001355, 3.157353], [7.876784, 1.578081, 4.732626], [6.302657, 0.001355, 6.306753], [7.876784, 1.578081, 7.88088], [6.302657, 0.001355, 9.456153], [7.864405, 1.578706, 11.031602], [6.302657, 3.154155, 0.004553], [7.876784, 4.729428, 1.581279], [6.302657, 3.154514, 3.157711], [7.875436, 4.730776, 4.733974], [6.302657, 3.15369, 6.306753], [7.875436, 4.730776, 7.879532], [6.302657, 3.154514, 9.455794], [7.876784, 4.729428, 11.032227], [6.302657, 6.303555, 0.004553], [7.876784, 7.877682, 1.581279], [6.302657, 6.303555, 3.156887], [7.875436, 7.876334, 4.733974], [6.302657, 6.303555, 6.306753], [7.875436, 7.876334, 7.879532], [6.302657, 6.303555, 9.456618], [7.876784, 7.877682, 11.032227], [6.302657, 9.452955, 0.004553], [7.864405, 11.028405, 1.581903], [6.302657, 9.452597, 3.157711], [7.876784, 11.029029, 4.732626], [6.302657, 9.453421, 6.306753], [7.876784, 11.029029, 7.88088], [6.302657, 9.452597, 9.455794], [7.864405, 11.028405, 11.031602], [9.419439, 0.001355, 0.004553], [10.980811, 1.625401, 1.628599], [9.444126, 0.001355, 3.165284], [11.027507, 1.578706, 4.745005], [9.452057, 0.001355, 6.306753], [11.027507, 1.578706, 7.8685], [9.444126, 0.001355, 9.448222], [10.980811, 1.625401, 10.984907], [9.444126, 3.162086, 0.004553], [11.027507, 4.741808, 1.581903], [9.455793, 3.15042, 3.153617], [11.028131, 4.729428, 4.732626], [9.451699, 3.154514, 6.306753], [11.028131, 4.729428, 7.88088], [9.455793, 3.15042, 9.459888], [11.027507, 4.741808, 11.031602], [9.452057, 6.303555, 0.004553], [11.027507, 7.865303, 1.581903], [9.451699, 6.303555, 3.157711], [11.028131, 7.877682, 4.732626], [9.452523, 6.303555, 6.306753], [11.028131, 7.877682, 7.88088], [9.451699, 6.303555, 9.455794], [11.027507, 7.865303, 11.031602], [9.444126, 9.445024, 0.004553], [10.980811, 10.981709, 1.628599], [9.455793, 9.456691, 3.153617], [11.027507, 11.028405, 4.745005], [9.451699, 9.452597, 6.306753], [11.027507, 11.028405, 7.8685], [9.455793, 9.456691, 9.459888], [10.980811, 10.981709, 10.984907]]}}, {"cell": "clean Σ3(111) tilt boundary", "k_mesh": [5, 5, 2], "energy_eV": -476871.49597638065, "stress_GPa": [[2.1327, -0.0106, -0.0031], [-0.0106, 2.119, -0.0477], [-0.0031, -0.0477, 0.9486]], "total_site_moment_bohr_magnetons": 0.0, "start_made_by": "relaxation in the learned potential PET-OMat", "start_angstrom": {"symbols": ["Mo", "Mo", "Mo", "Mo", "Mo", "Mo", "Mo", "Mo", "Mo", "Mo", "Mo", "Mo", "Mo", "Mo", "Mo", "Mo", "Mo", "Mo", "Mo", "Mo", "Mo", "Mo", "Mo", "Mo", "Mo", "Mo", "Mo", "Mo", "Mo", "Mo", "Mo", "Mo", "Mo", "Mo", "Mo", "Mo", "Mo", "Mo", "Mo", "Mo", "Mo", "Mo", "Mo", "Mo", "Mo", "Mo", "Mo", "Mo", "Mo", "Mo", "Mo", "Mo", "Mo", "Mo", "Mo", "Mo", "Mo", "Mo", "Mo", "Mo", "Mo", "Mo", "Mo", "Mo", "Mo", "Mo", "Mo", "Mo", "Mo", "Mo", "Mo", "Mo", "Mo", "Mo", "Mo", "Mo", "Mo", "Mo", "Mo", "Mo", "Mo", "Mo", "Mo", "Mo", "Mo", "Mo", "Mo", "Mo", "Mo", "Mo", "Mo", "Mo", "Mo", "Mo", "Mo", "Mo"], "cell": [[8.912657, 0.0, 0.0], [4.456328, 7.718587, 0.0], [-1.931076, 0.771859, 22.430559]], "positions": [[-0.902626, 1.562331, 17.290466], [1.399694, 2.72393, 18.512611], [3.628939, 4.012371, 19.229863], [-0.82497, 1.433999, 20.139424], [1.400977, 2.724007, 21.103054], [3.631038, 4.007791, 21.969558], [1.105023, 0.664023, 0.485486], [3.335085, 1.947806, 1.35199], [5.561031, 3.237814, 2.315621], [1.107122, 0.659443, 3.225182], [3.336367, 1.947883, 3.942433], [5.638687, 3.109482, 5.164578], [1.254547, 2.976905, 16.066221], [5.712955, 8.122096, 15.34456], [3.481143, 1.694458, 14.435229], [1.254851, 2.977047, 13.47698], [5.709964, 8.125701, 12.613772], [3.482292, 1.692371, 11.679407], [1.25377, 2.979443, 10.775637], [1.254262, 0.405406, 9.841272], [3.48121, 1.694767, 8.978065], [1.254918, 2.977355, 8.019815], [1.25127, 0.409011, 7.110484], [3.481514, 1.694908, 6.388823], [1.325538, 5.421625, 17.290466], [3.627858, 6.583223, 18.512611], [5.857103, 7.871664, 19.229863], [1.403195, 5.293293, 20.139424], [3.629141, 6.5833, 21.103054], [5.859202, 7.867084, 21.969558], [3.333187, 4.523316, 0.485486], [5.563249, 5.8071, 1.35199], [7.789195, 7.097108, 2.315621], [3.335286, 4.518736, 3.225182], [5.564531, 5.807177, 3.942433], [7.866851, 6.968776, 5.164578], [3.482712, 6.836199, 16.066221], [3.484791, 4.262803, 15.34456], [5.709307, 5.553752, 14.435229], [3.483015, 6.83634, 13.47698], [3.4818, 4.266408, 12.613772], [5.710456, 5.551664, 11.679407], [3.481934, 6.838736, 10.775637], [3.482426, 4.264699, 9.841272], [5.709375, 5.55406, 8.978065], [3.483082, 6.836649, 8.019815], [3.479435, 4.268304, 7.110484], [5.709678, 5.554202, 6.388823], [3.553702, 1.562331, 17.290466], [5.856023, 2.72393, 18.512611], [8.085267, 4.012371, 19.229863], [3.631359, 1.433999, 20.139424], [5.857305, 2.724007, 21.103054], [8.087367, 4.007791, 21.969558], [5.561351, 0.664023, 0.485486], [7.791413, 1.947806, 1.35199], [10.017359, 3.237814, 2.315621], [5.56345, 0.659443, 3.225182], [7.792695, 1.947883, 3.942433], [10.095016, 3.109482, 5.164578], [5.710876, 2.976905, 16.066221], [10.169283, 8.122096, 15.34456], [7.937472, 1.694458, 14.435229], [5.711179, 2.977047, 13.47698], [10.166292, 8.125701, 12.613772], [7.93862, 1.692371, 11.679407], [5.710098, 2.979443, 10.775637], [5.71059, 0.405406, 9.841272], [7.937539, 1.694767, 8.978065], [5.711246, 2.977355, 8.019815], [5.707599, 0.409011, 7.110484], [7.937842, 1.694908, 6.388823], [5.781867, 5.421625, 17.290466], [8.084187, 6.583223, 18.512611], [10.313432, 7.871664, 19.229863], [5.859523, 5.293293, 20.139424], [8.085469, 6.5833, 21.103054], [10.315531, 7.867084, 21.969558], [7.789516, 4.523316, 0.485486], [10.019577, 5.8071, 1.35199], [12.245523, 7.097108, 2.315621], [7.791615, 4.518736, 3.225182], [10.020859, 5.807177, 3.942433], [12.32318, 6.968776, 5.164578], [7.93904, 6.836199, 16.066221], [7.941119, 4.262803, 15.34456], [10.165636, 5.553752, 14.435229], [7.939343, 6.83634, 13.47698], [7.938128, 4.266408, 12.613772], [10.166784, 5.551664, 11.679407], [7.938262, 6.838736, 10.775637], [7.938754, 4.264699, 9.841272], [10.165703, 5.55406, 8.978065], [7.93941, 6.836649, 8.019815], [7.935763, 4.268304, 7.110484], [10.166006, 5.554202, 6.388823]]}, "relaxed_by_dft_angstrom": {"symbols": ["Mo", "Mo", "Mo", "Mo", "Mo", "Mo", "Mo", "Mo", "Mo", "Mo", "Mo", "Mo", "Mo", "Mo", "Mo", "Mo", "Mo", "Mo", "Mo", "Mo", "Mo", "Mo", "Mo", "Mo", "Mo", "Mo", "Mo", "Mo", "Mo", "Mo", "Mo", "Mo", "Mo", "Mo", "Mo", "Mo", "Mo", "Mo", "Mo", "Mo", "Mo", "Mo", "Mo", "Mo", "Mo", "Mo", "Mo", "Mo", "Mo", "Mo", "Mo", "Mo", "Mo", "Mo", "Mo", "Mo", "Mo", "Mo", "Mo", "Mo", "Mo", "Mo", "Mo", "Mo", "Mo", "Mo", "Mo", "Mo", "Mo", "Mo", "Mo", "Mo", "Mo", "Mo", "Mo", "Mo", "Mo", "Mo", "Mo", "Mo", "Mo", "Mo", "Mo", "Mo", "Mo", "Mo", "Mo", "Mo", "Mo", "Mo", "Mo", "Mo", "Mo", "Mo", "Mo", "Mo"], "cell": [[8.912657, 0.0, 0.0], [4.456328, 7.718587, 0.0], [-1.931076, 0.771859, 22.430559]], "positions": [[-0.900266, 1.562659, 17.299248], [1.403379, 2.722577, 18.505559], [3.626514, 4.017454, 19.21225], [-0.82319, 1.432791, 20.157596], [1.39836, 2.728034, 21.085466], [3.630454, 4.008203, 21.99138], [1.105607, 0.66361, 0.463664], [3.337702, 1.943779, 1.369579], [5.559251, 3.239023, 2.297448], [1.109548, 0.654359, 3.242795], [3.332682, 1.949237, 3.949485], [5.636327, 3.109155, 5.155797], [1.253321, 2.978602, 16.075356], [5.714002, 8.118224, 15.353528], [3.479322, 1.69687, 14.428457], [1.25583, 2.973703, 13.498294], [5.709014, 8.126909, 12.601157], [3.481327, 1.693572, 11.690782], [1.254734, 2.978241, 10.764262], [1.255211, 0.404198, 9.853887], [3.480231, 1.69811, 8.95675], [1.256739, 2.974943, 8.026587], [1.250223, 0.412883, 7.101516], [3.48274, 1.693211, 6.379689], [1.327898, 5.421952, 17.299248], [3.631543, 6.58187, 18.505559], [5.854678, 7.876748, 19.21225], [1.404974, 5.292084, 20.157596], [3.626524, 6.587328, 21.085466], [5.858618, 7.867497, 21.99138], [3.333771, 4.522904, 0.463664], [5.565866, 5.803073, 1.369579], [7.787415, 7.098316, 2.297448], [3.337712, 4.513653, 3.242795], [5.560846, 5.80853, 3.949485], [7.864491, 6.968448, 5.155797], [3.481485, 6.837896, 16.075356], [3.485838, 4.258931, 15.353528], [5.707486, 5.556164, 14.428457], [3.483994, 6.832996, 13.498294], [3.48085, 4.267615, 12.601157], [5.709491, 5.552866, 11.690782], [3.482898, 6.837535, 10.764262], [3.483375, 4.263492, 9.853887], [5.708395, 5.557404, 8.95675], [3.484903, 6.834237, 8.026587], [3.478387, 4.272176, 7.101516], [5.710904, 5.552505, 6.379689], [3.556062, 1.562659, 17.299248], [5.859707, 2.722577, 18.505559], [8.082842, 4.017454, 19.21225], [3.633139, 1.432791, 20.157596], [5.854688, 2.728034, 21.085466], [8.086783, 4.008203, 21.99138], [5.561936, 0.66361, 0.463664], [7.79403, 1.943779, 1.369579], [10.01558, 3.239023, 2.297448], [5.565876, 0.654359, 3.242795], [7.789011, 1.949237, 3.949485], [10.092656, 3.109155, 5.155797], [5.70965, 2.978602, 16.075356], [10.17033, 8.118224, 15.353528], [7.935651, 1.69687, 14.428457], [5.712159, 2.973703, 13.498294], [10.165342, 8.126909, 12.601157], [7.937656, 1.693572, 11.690782], [5.711063, 2.978241, 10.764262], [5.71154, 0.404198, 9.853887], [7.936559, 1.69811, 8.95675], [5.713068, 2.974943, 8.026587], [5.706552, 0.412883, 7.101516], [7.939069, 1.693211, 6.379689], [5.784226, 5.421952, 17.299248], [8.087871, 6.58187, 18.505559], [10.311006, 7.876748, 19.21225], [5.861303, 5.292084, 20.157596], [8.082852, 6.587328, 21.085466], [10.314947, 7.867497, 21.99138], [7.7901, 4.522904, 0.463664], [10.022194, 5.803073, 1.369579], [12.243744, 7.098316, 2.297448], [7.79404, 4.513653, 3.242795], [10.017175, 5.80853, 3.949485], [12.32082, 6.968448, 5.155797], [7.937814, 6.837896, 16.075356], [7.942166, 4.258931, 15.353528], [10.163815, 5.556164, 14.428457], [7.940323, 6.832996, 13.498294], [7.937178, 4.267615, 12.601157], [10.16582, 5.552866, 11.690782], [7.939227, 6.837535, 10.764262], [7.939704, 4.263492, 9.853887], [10.164723, 5.557404, 8.95675], [7.941232, 6.834237, 8.026587], [7.934716, 4.272176, 7.101516], [10.167233, 5.552505, 6.379689]]}}, {"cell": "Σ3(111) tilt boundary with one Y", "site": "in place of one Mo, 0.0 Å from site 3, 14 neighbours at 2.91–3.33 Å and the next at 4.46", "energy_from_the_grain_eV": -1.393, "k_mesh": [5, 5, 2], "energy_eV": -475763.3207255486, "stress_GPa": [[0.6369, 0.0023, 0.18], [0.0023, 0.6287, -0.3358], [0.18, -0.3358, -1.2318]], "total_site_moment_bohr_magnetons": 0.0, "start_made_by": "relaxation in the learned potential PET-OMat", "start_angstrom": {"symbols": ["Mo", "Mo", "Mo", "Mo", "Mo", "Mo", "Mo", "Mo", "Mo", "Mo", "Mo", "Mo", "Mo", "Mo", "Mo", "Mo", "Mo", "Mo", "Mo", "Mo", "Mo", "Mo", "Mo", "Mo", "Mo", "Mo", "Mo", "Mo", "Mo", "Mo", "Mo", "Mo", "Mo", "Mo", "Mo", "Mo", "Mo", "Mo", "Mo", "Mo", "Mo", "Mo", "Mo", "Mo", "Mo", "Mo", "Mo", "Mo", "Y", "Mo", "Mo", "Mo", "Mo", "Mo", "Mo", "Mo", "Mo", "Mo", "Mo", "Mo", "Mo", "Mo", "Mo", "Mo", "Mo", "Mo", "Mo", "Mo", "Mo", "Mo", "Mo", "Mo", "Mo", "Mo", "Mo", "Mo", "Mo", "Mo", "Mo", "Mo", "Mo", "Mo", "Mo", "Mo", "Mo", "Mo", "Mo", "Mo", "Mo", "Mo", "Mo", "Mo", "Mo", "Mo", "Mo", "Mo"], "cell": [[8.912657, 0.0, 0.0], [4.456328, 7.718587, 0.0], [-1.931076, 0.771859, 22.430559]], "positions": [[-0.899866, 1.533514, 17.301224], [1.294517, 2.829461, 18.55895], [3.598045, 4.091761, 19.279687], [-0.854687, 1.470674, 20.214863], [1.361703, 2.789282, 21.122751], [3.603712, 4.070027, 22.037536], [1.07995, 0.713865, 0.497742], [3.312309, 1.994724, 1.399475], [5.53597, 3.283789, 2.32269], [1.088033, 0.69919, 3.273192], [3.310928, 1.996123, 3.96853], [5.635234, 3.11748, 5.165193], [1.216998, 2.970063, 16.065778], [5.72965, 8.067808, 15.302319], [3.50678, 1.651846, 14.332624], [1.272336, 2.936991, 13.477253], [5.72926, 8.081892, 12.56673], [3.504859, 1.654373, 11.681479], [1.276388, 2.941145, 10.745387], [1.279912, 0.37018, 9.839813], [3.500553, 1.665331, 8.943238], [1.276392, 2.943156, 8.018085], [1.267378, 0.385071, 7.090566], [3.501473, 1.665407, 6.381729], [1.359689, 5.447787, 17.302044], [3.601502, 6.646219, 18.523373], [5.816015, 7.927588, 19.27601], [1.392357, 5.365015, 20.214826], [3.59905, 6.643126, 21.117412], [5.825913, 7.918919, 22.037266], [3.309943, 4.5766, 0.497884], [5.541464, 5.853821, 1.401039], [7.767623, 7.148971, 2.322814], [3.316312, 4.559258, 3.272588], [5.540092, 5.854809, 3.967868], [7.86284, 6.975051, 5.165724], [3.512091, 6.788694, 16.070385], [3.513031, 4.225236, 15.305196], [5.715261, 5.519674, 14.380601], [3.509628, 6.790793, 13.476416], [3.506196, 4.2313, 12.567011], [5.731437, 5.514189, 11.667173], [3.505804, 6.799792, 10.741102], [3.505262, 4.224406, 9.840153], [5.728536, 5.524154, 8.944968], [3.50476, 6.802128, 8.018462], [3.495775, 4.244605, 7.090145], [5.729091, 5.525517, 6.380442], [3.557055, 1.571483, 17.301909], [5.901789, 2.825301, 18.54165], [8.05037, 4.081411, 19.230365], [3.604822, 1.491749, 20.266123], [5.836709, 2.78889, 21.119965], [8.060213, 4.063032, 22.026112], [5.536482, 0.715951, 0.482874], [7.77051, 1.994762, 1.397801], [9.992013, 3.288078, 2.323591], [5.544236, 0.699254, 3.279462], [7.769278, 1.995896, 3.96806], [10.091414, 3.116897, 5.164807], [5.812819, 2.975292, 16.049205], [10.210198, 8.0667, 15.298289], [7.965395, 1.628795, 14.382668], [5.746685, 2.936778, 13.473534], [10.196318, 8.081725, 12.566378], [7.96211, 1.651816, 11.667446], [5.735382, 2.941135, 10.744473], [5.730585, 0.370393, 9.839549], [7.95742, 1.664788, 8.945519], [5.73346, 2.94322, 8.018194], [5.724644, 0.384813, 7.090501], [7.957422, 1.665572, 6.380273], [5.753966, 5.447438, 17.304038], [8.058506, 6.569486, 18.527495], [10.290774, 7.929337, 19.27187], [5.814239, 5.362999, 20.215282], [8.055631, 6.632132, 21.116655], [10.293435, 7.919023, 22.036881], [7.763186, 4.576438, 0.498002], [9.997775, 5.852703, 1.396759], [12.216825, 7.149315, 2.32267], [7.772368, 4.559105, 3.272244], [9.996598, 5.854081, 3.967923], [12.320031, 6.975626, 5.165371], [7.965748, 6.696705, 16.034189], [7.971586, 4.209431, 15.341571], [10.212163, 5.517947, 14.381773], [7.965903, 6.780645, 13.470665], [7.962893, 4.225272, 12.576793], [10.191919, 5.513877, 11.667313], [7.962274, 6.79842, 10.743189], [7.961655, 4.227692, 9.838715], [10.185755, 5.52403, 8.945261], [7.961199, 6.801517, 8.018285], [7.952242, 4.244195, 7.091254], [10.18572, 5.52524, 6.380202]]}, "relaxed_by_dft_angstrom": {"symbols": ["Mo", "Mo", "Mo", "Mo", "Mo", "Mo", "Mo", "Mo", "Mo", "Mo", "Mo", "Mo", "Mo", "Mo", "Mo", "Mo", "Mo", "Mo", "Mo", "Mo", "Mo", "Mo", "Mo", "Mo", "Mo", "Mo", "Mo", "Mo", "Mo", "Mo", "Mo", "Mo", "Mo", "Mo", "Mo", "Mo", "Mo", "Mo", "Mo", "Mo", "Mo", "Mo", "Mo", "Mo", "Mo", "Mo", "Mo", "Mo", "Y", "Mo", "Mo", "Mo", "Mo", "Mo", "Mo", "Mo", "Mo", "Mo", "Mo", "Mo", "Mo", "Mo", "Mo", "Mo", "Mo", "Mo", "Mo", "Mo", "Mo", "Mo", "Mo", "Mo", "Mo", "Mo", "Mo", "Mo", "Mo", "Mo", "Mo", "Mo", "Mo", "Mo", "Mo", "Mo", "Mo", "Mo", "Mo", "Mo", "Mo", "Mo", "Mo", "Mo", "Mo", "Mo", "Mo", "Mo"], "cell": [[8.912657, 0.0, 0.0], [4.456328, 7.718587, 0.0], [-1.931076, 0.771859, 22.430559]], "positions": [[-0.901083, 1.523445, 17.297448], [1.275098, 2.850898, 18.574982], [3.593866, 4.099591, 19.305565], [-0.861933, 1.478994, 20.227612], [1.356527, 2.799242, 21.142936], [3.596506, 4.080874, 22.045027], [1.072666, 0.727305, 0.514915], [3.308833, 2.004518, 1.410757], [5.529765, 3.293968, 2.331916], [1.08087, 0.708978, 3.290896], [3.304032, 2.00832, 3.973543], [5.634808, 3.120801, 5.166354], [1.207651, 2.964506, 16.056116], [5.729467, 8.059453, 15.282576], [3.512643, 1.64138, 14.341083], [1.276638, 2.930352, 13.459801], [5.736492, 8.071404, 12.557939], [3.511708, 1.644129, 11.674016], [1.28324, 2.930983, 10.735761], [1.288237, 0.361479, 9.833746], [3.505379, 1.65661, 8.931519], [1.28167, 2.933331, 8.005945], [1.270029, 0.374745, 7.071856], [3.508167, 1.655799, 6.375891], [1.367844, 5.453743, 17.304149], [3.593126, 6.655491, 18.533382], [5.808365, 7.932728, 19.302123], [1.387285, 5.380059, 20.228719], [3.59492, 6.653171, 21.135425], [5.819982, 7.933046, 22.044365], [3.303177, 4.591799, 0.515205], [5.535892, 5.864907, 1.409923], [7.763382, 7.16313, 2.333562], [3.308534, 4.568403, 3.290007], [5.535101, 5.864819, 3.972598], [7.860996, 6.976142, 5.168019], [3.51604, 6.780235, 16.060875], [3.515713, 4.223649, 15.287687], [5.717882, 5.510053, 14.366329], [3.514839, 6.783565, 13.460025], [3.513019, 4.220523, 12.558439], [5.737982, 5.5037, 11.653173], [3.511939, 6.790182, 10.734675], [3.511471, 4.212293, 9.83346], [5.733704, 5.515549, 8.93372], [3.510387, 6.791946, 8.013071], [3.499203, 4.235815, 7.071733], [5.734436, 5.516376, 6.377772], [3.555577, 1.570079, 17.296847], [5.904601, 2.848542, 18.556513], [8.047086, 4.086442, 19.279098], [3.598001, 1.502647, 20.249603], [5.833841, 2.799711, 21.13925], [8.053324, 4.075872, 22.039231], [5.52995, 0.729279, 0.491119], [7.763099, 2.004675, 1.409863], [9.986139, 3.300589, 2.335058], [5.536617, 0.70929, 3.304034], [7.765216, 2.0086, 3.973372], [10.08957, 3.119526, 5.164943], [5.832087, 2.966311, 16.03659], [10.215402, 8.059148, 15.277414], [7.972456, 1.61761, 14.36441], [5.753259, 2.93072, 13.455816], [10.201792, 8.071545, 12.556938], [7.968863, 1.641303, 11.651939], [5.740024, 2.930879, 10.734053], [5.735074, 0.361436, 9.834244], [7.962734, 1.655421, 8.93581], [5.738805, 2.933203, 8.008809], [5.727934, 0.374877, 7.074966], [7.96045, 1.655004, 6.376908], [5.743746, 5.453086, 17.312005], [8.047696, 6.564309, 18.539871], [10.289476, 7.934004, 19.298897], [5.806206, 5.377069, 20.23042], [8.050914, 6.639976, 21.135535], [10.286903, 7.932506, 22.043053], [7.755775, 4.591066, 0.515745], [9.992288, 5.866385, 1.408976], [12.20847, 7.163487, 2.334156], [7.766303, 4.568436, 3.290845], [9.990942, 5.863118, 3.974122], [12.319999, 6.977057, 5.165056], [7.974864, 6.674123, 16.019211], [7.974459, 4.203801, 15.299773], [10.221269, 5.506554, 14.365575], [7.971023, 6.771187, 13.452338], [7.968803, 4.21537, 12.563173], [10.199125, 5.503494, 11.652488], [7.968028, 6.790159, 10.733133], [7.968178, 4.217566, 9.828646], [10.191153, 5.514896, 8.936015], [7.966969, 6.792782, 8.009664], [7.955753, 4.234226, 7.080338], [10.190483, 5.517391, 6.378383]]}}, {"cell": "Σ3(111) tilt boundary with one Y", "site": "in place of one Mo, 0.5 Å from site 2, 17 neighbours at 2.77–3.73 Å and the next at 4.48", "energy_from_the_grain_eV": -1.38, "k_mesh": [5, 5, 2], "energy_eV": -475763.35626204225, "stress_GPa": [[0.5297, 0.0128, 0.2476], [0.0128, 0.5491, -0.4438], [0.2476, -0.4438, -0.219]], "total_site_moment_bohr_magnetons": 0.0, "start_made_by": "relaxation in the learned potential PET-OMat", "start_angstrom": {"symbols": ["Mo", "Mo", "Mo", "Mo", "Mo", "Mo", "Mo", "Mo", "Mo", "Mo", "Mo", "Mo", "Mo", "Mo", "Mo", "Mo", "Mo", "Mo", "Mo", "Mo", "Mo", "Mo", "Mo", "Mo", "Mo", "Mo", "Mo", "Mo", "Mo", "Mo", "Mo", "Mo", "Mo", "Mo", "Mo", "Mo", "Mo", "Mo", "Mo", "Mo", "Mo", "Mo", "Mo", "Mo", "Mo", "Mo", "Mo", "Mo", "Mo", "Mo", "Mo", "Mo", "Mo", "Mo", "Mo", "Mo", "Mo", "Mo", "Mo", "Mo", "Mo", "Mo", "Mo", "Mo", "Mo", "Mo", "Mo", "Mo", "Mo", "Mo", "Mo", "Mo", "Mo", "Mo", "Mo", "Mo", "Mo", "Mo", "Mo", "Mo", "Mo", "Y", "Mo", "Mo", "Mo", "Mo", "Mo", "Mo", "Mo", "Mo", "Mo", "Mo", "Mo", "Mo", "Mo", "Mo"], "cell": [[8.912657, 0.0, 0.0], [4.456328, 7.718587, 0.0], [-1.931076, 0.771859, 22.430559]], "positions": [[-0.895935, 1.562123, 17.29637], [1.432579, 2.692371, 18.494703], [3.657856, 3.986475, 19.201499], [-0.793477, 1.395927, 20.144662], [1.432021, 2.690776, 21.069203], [3.662066, 3.965835, 21.981107], [1.138056, 0.617303, 0.424326], [3.373544, 1.903781, 1.356796], [5.550337, 3.163459, 2.273847], [1.173545, 0.618493, 3.191909], [3.373538, 1.899344, 3.976867], [5.557875, 3.046281, 5.19627], [1.231002, 3.008554, 16.076787], [5.69207, 8.147789, 15.362034], [3.454402, 1.730964, 14.434556], [1.231075, 3.00918, 13.504753], [5.681378, 8.163841, 12.609884], [3.453318, 1.734183, 11.701482], [1.227479, 3.019693, 10.778522], [1.217175, 0.44522, 9.865687], [3.44947, 1.743342, 8.971774], [1.23212, 3.021095, 8.065446], [1.199792, 0.456043, 7.116078], [3.445222, 1.748481, 6.415798], [1.331532, 5.419237, 17.29601], [3.67097, 6.546185, 18.498861], [5.885782, 7.845522, 19.201355], [1.437738, 5.260871, 20.145145], [3.659543, 6.549714, 21.072603], [5.894375, 7.832197, 21.981543], [3.371098, 4.484897, 0.42689], [5.626454, 5.745166, 1.367546], [7.827803, 7.104465, 2.272369], [3.379446, 4.447373, 3.203818], [5.452892, 5.851749, 3.972441], [7.870966, 7.079114, 5.190418], [3.457218, 6.868443, 16.081344], [3.465063, 4.290454, 15.361261], [5.683033, 5.590419, 14.43677], [3.458697, 6.869019, 13.504185], [3.454647, 4.307332, 12.609807], [5.680887, 5.593828, 11.702456], [3.452978, 6.881323, 10.771285], [3.452543, 4.31862, 9.866283], [5.674473, 5.605295, 8.969198], [3.448416, 6.889729, 8.00467], [3.44407, 4.340101, 7.118706], [5.711738, 5.579366, 6.387845], [3.559461, 1.561775, 17.29615], [5.88927, 2.700962, 18.496556], [8.113942, 3.986391, 19.202377], [3.669343, 1.395619, 20.143456], [5.888722, 2.690176, 21.069695], [8.126099, 3.966043, 21.981484], [5.604445, 0.617528, 0.421552], [7.831169, 1.926613, 1.366737], [10.107585, 3.160839, 2.275155], [5.579454, 0.621717, 3.184065], [7.824873, 1.696398, 3.958238], [10.17161, 3.053845, 5.197392], [5.686719, 3.006924, 16.077002], [10.148877, 8.148988, 15.360902], [7.911412, 1.73081, 14.435221], [5.686511, 3.009279, 13.504556], [10.139485, 8.164321, 12.609095], [7.909525, 1.733613, 11.702383], [5.679605, 3.019678, 10.777838], [5.687413, 0.445513, 9.86482], [7.904917, 1.745725, 8.966997], [5.669565, 3.0215, 8.06242], [5.691567, 0.454865, 7.110904], [7.906594, 1.816499, 6.389925], [5.790302, 5.418024, 17.297034], [8.108751, 6.54665, 18.496978], [10.342239, 7.845659, 19.18419], [5.894507, 5.256353, 20.175971], [8.117276, 6.549432, 21.070823], [10.350597, 7.82735, 21.976237], [7.827891, 4.480615, 0.440753], [10.036734, 5.745539, 1.367712], [12.286681, 7.044674, 2.188613], [7.844464, 4.44664, 3.728143], [10.217528, 5.863632, 3.968637], [12.316783, 6.984519, 5.081892], [7.917169, 6.869018, 16.078197], [7.920768, 4.289856, 15.361658], [10.139608, 5.58993, 14.435117], [7.915017, 6.869479, 13.504788], [7.910254, 4.306042, 12.611529], [10.138151, 5.593836, 11.702479], [7.909768, 6.88271, 10.777038], [7.908479, 4.310239, 9.87947], [10.134251, 5.604591, 8.968311], [7.906964, 6.894203, 8.057238], [7.898309, 4.330473, 7.16253], [10.087691, 5.571143, 6.387493]]}, "relaxed_by_dft_angstrom": {"symbols": ["Mo", "Mo", "Mo", "Mo", "Mo", "Mo", "Mo", "Mo", "Mo", "Mo", "Mo", "Mo", "Mo", "Mo", "Mo", "Mo", "Mo", "Mo", "Mo", "Mo", "Mo", "Mo", "Mo", "Mo", "Mo", "Mo", "Mo", "Mo", "Mo", "Mo", "Mo", "Mo", "Mo", "Mo", "Mo", "Mo", "Mo", "Mo", "Mo", "Mo", "Mo", "Mo", "Mo", "Mo", "Mo", "Mo", "Mo", "Mo", "Mo", "Mo", "Mo", "Mo", "Mo", "Mo", "Mo", "Mo", "Mo", "Mo", "Mo", "Mo", "Mo", "Mo", "Mo", "Mo", "Mo", "Mo", "Mo", "Mo", "Mo", "Mo", "Mo", "Mo", "Mo", "Mo", "Mo", "Mo", "Mo", "Mo", "Mo", "Mo", "Mo", "Y", "Mo", "Mo", "Mo", "Mo", "Mo", "Mo", "Mo", "Mo", "Mo", "Mo", "Mo", "Mo", "Mo", "Mo"], "cell": [[8.912657, 0.0, 0.0], [4.456328, 7.718587, 0.0], [-1.931076, 0.771859, 22.430559]], "positions": [[-0.89423, 1.562394, 17.29461], [1.432235, 2.679315, 18.488376], [3.658649, 3.973246, 19.194517], [-0.794209, 1.383571, 20.131362], [1.436038, 2.678553, 21.065664], [3.6623, 3.95053, 21.967057], [1.143103, 0.605929, 0.423073], [3.375349, 1.892137, 1.342281], [5.557477, 3.148775, 2.266408], [1.171731, 0.612076, 3.170131], [3.381251, 1.884017, 3.962461], [5.554305, 3.053721, 5.206153], [1.231777, 3.018062, 16.076188], [5.69206, 8.155459, 15.372341], [3.45132, 1.740581, 14.434891], [1.230492, 3.016842, 13.511707], [5.677281, 8.172575, 12.616521], [3.450326, 1.743003, 11.705089], [1.224648, 3.029855, 10.787073], [1.208041, 0.454099, 9.872081], [3.446269, 1.751805, 8.975188], [1.230771, 3.03233, 8.079061], [1.200571, 0.462914, 7.124084], [3.444461, 1.757778, 6.417671], [1.33076, 5.421944, 17.289212], [3.676753, 6.534911, 18.493791], [5.889339, 7.837062, 19.198452], [1.439915, 5.252139, 20.12954], [3.659216, 6.539097, 21.061011], [5.898418, 7.822619, 21.966855], [3.374598, 4.471006, 0.425008], [5.630943, 5.734083, 1.349259], [7.833208, 7.090386, 2.264806], [3.378789, 4.43522, 3.1767], [5.447753, 5.838462, 3.965688], [7.870267, 7.074332, 5.207712], [3.450753, 6.877403, 16.083898], [3.467053, 4.297699, 15.369809], [5.681449, 5.599425, 14.446414], [3.458229, 6.876452, 13.506635], [3.45233, 4.317762, 12.615986], [5.680514, 5.602309, 11.710608], [3.448489, 6.892056, 10.784529], [3.448263, 4.334046, 9.873934], [5.669083, 5.614944, 8.987007], [3.444837, 6.900488, 7.993043], [3.444061, 4.346446, 7.126287], [5.72216, 5.586844, 6.402804], [3.558592, 1.563129, 17.290496], [5.892732, 2.698877, 18.493422], [8.119005, 3.974449, 19.198201], [3.674079, 1.383291, 20.127952], [5.891288, 2.675818, 21.061738], [8.132526, 3.951708, 21.967721], [5.60696, 0.605727, 0.421269], [7.833346, 1.925325, 1.355348], [10.109638, 3.148322, 2.268988], [5.58522, 0.612485, 3.164226], [7.833449, 1.687355, 3.958631], [10.181372, 3.056205, 5.206603], [5.683748, 3.007198, 16.077485], [10.15086, 8.156701, 15.361129], [7.910959, 1.74014, 14.440907], [5.683865, 3.017994, 13.509707], [10.1374, 8.173821, 12.615978], [7.906954, 1.745203, 11.710405], [5.674195, 3.0293, 10.78677], [5.688484, 0.45425, 9.870065], [7.903217, 1.74965, 8.985562], [5.66464, 3.03472, 8.077494], [5.688295, 0.462388, 7.123023], [7.901784, 1.838038, 6.411074], [5.791218, 5.41636, 17.306837], [8.101333, 6.531069, 18.492074], [10.344517, 7.834224, 19.164889], [5.896223, 5.243586, 20.165901], [8.123123, 6.539221, 21.061493], [10.353361, 7.815004, 21.962514], [7.830627, 4.468645, 0.445013], [10.033531, 5.732863, 1.352154], [12.290769, 7.033984, 2.174388], [7.841946, 4.448813, 3.74312], [10.229535, 5.844711, 3.963362], [12.314584, 6.985807, 5.018256], [7.922373, 6.881175, 16.078962], [7.918316, 4.298024, 15.370057], [10.137599, 5.597765, 14.4382], [7.912364, 6.877997, 13.510809], [7.906024, 4.315292, 12.618029], [10.132909, 5.602212, 11.710311], [7.906313, 6.895119, 10.787449], [7.905074, 4.320049, 9.884585], [10.134956, 5.613437, 8.98605], [7.901882, 6.905796, 8.075926], [7.896729, 4.336981, 7.197356], [10.070109, 5.580268, 6.406013]]}}, {"cell": "clean Σ5(310) tilt boundary", "k_mesh": [4, 3, 2], "energy_eV": -536478.7036538422, "stress_GPa": [[3.341, 0.0, -0.0], [0.0, 1.9473, -0.0], [-0.0, -0.0, 0.4191]], "total_site_moment_bohr_magnetons": 0.0, "start_made_by": "relaxation in the learned potential PET-OMat", "start_angstrom": {"symbols": ["Mo", "Mo", "Mo", "Mo", "Mo", "Mo", "Mo", "Mo", "Mo", "Mo", "Mo", "Mo", "Mo", "Mo", "Mo", "Mo", "Mo", "Mo", "Mo", "Mo", "Mo", "Mo", "Mo", "Mo", "Mo", "Mo", "Mo", "Mo", "Mo", "Mo", "Mo", "Mo", "Mo", "Mo", "Mo", "Mo", "Mo", "Mo", "Mo", "Mo", "Mo", "Mo", "Mo", "Mo", "Mo", "Mo", "Mo", "Mo", "Mo", "Mo", "Mo", "Mo", "Mo", "Mo", "Mo", "Mo", "Mo", "Mo", "Mo", "Mo", "Mo", "Mo", "Mo", "Mo", "Mo", "Mo", "Mo", "Mo", "Mo", "Mo", "Mo", "Mo", "Mo", "Mo", "Mo", "Mo", "Mo", "Mo", "Mo", "Mo", "Mo", "Mo", "Mo", "Mo", "Mo", "Mo", "Mo", "Mo", "Mo", "Mo", "Mo", "Mo", "Mo", "Mo", "Mo", "Mo", "Mo", "Mo", "Mo", "Mo", "Mo", "Mo", "Mo", "Mo", "Mo", "Mo", "Mo", "Mo"], "cell": [[9.4533, 0.0, 0.0], [0.0, 9.964653, 0.0], [0.0, 0.0, 18.447028]], "positions": [[1.595761, 3.231498, 14.533209], [3.253524, 1.236072, 15.439747], [3.229547, 4.246029, 16.446156], [1.664673, 2.236497, 17.459469], [0.089123, 0.262707, 18.42249], [3.229547, 3.235501, 0.988775], [1.677974, 1.263132, 1.995184], [1.595761, 4.250032, 2.901722], [3.5426, 2.213315, 4.105708], [1.96705, 0.285889, 13.329222], [2.338338, 3.231498, 12.125236], [0.680576, 1.236072, 11.218698], [3.855652, 4.246029, 10.212289], [2.269427, 2.236497, 9.198976], [0.693877, 0.262707, 8.235955], [3.855652, 3.235501, 7.222642], [2.256126, 1.263132, 6.216233], [2.338338, 4.250032, 5.309695], [3.171311, 8.213825, 14.533209], [4.829074, 6.218399, 15.439747], [4.805097, 9.228356, 16.446156], [3.240223, 7.218823, 17.459469], [1.664673, 5.245033, 18.42249], [4.805097, 8.217828, 0.988775], [3.253524, 6.245458, 1.995184], [3.171311, 9.232358, 2.901722], [5.11815, 7.195641, 4.105708], [3.5426, 5.268216, 13.329222], [3.913888, 8.213825, 12.125236], [2.256126, 6.218399, 11.218698], [5.431202, 9.228356, 10.212289], [3.844977, 7.218823, 9.198976], [2.269427, 5.245033, 8.235955], [5.431202, 8.217828, 7.222642], [3.831676, 6.245458, 6.216233], [3.913888, 9.232358, 5.309695], [4.746861, 3.231498, 14.533209], [6.404624, 1.236072, 15.439747], [6.380647, 4.246029, 16.446156], [4.815773, 2.236497, 17.459469], [3.240223, 0.262707, 18.42249], [6.380647, 3.235501, 0.988775], [4.829074, 1.263132, 1.995184], [4.746861, 4.250032, 2.901722], [6.6937, 2.213315, 4.105708], [5.11815, 0.285889, 13.329222], [5.489438, 3.231498, 12.125236], [3.831676, 1.236072, 11.218698], [7.006752, 4.246029, 10.212289], [5.420527, 2.236497, 9.198976], [3.844977, 0.262707, 8.235955], [7.006752, 3.235501, 7.222642], [5.407226, 1.263132, 6.216233], [5.489438, 4.250032, 5.309695], [6.322411, 8.213825, 14.533209], [7.980174, 6.218399, 15.439747], [7.956197, 9.228356, 16.446156], [6.391323, 7.218823, 17.459469], [4.815773, 5.245033, 18.42249], [7.956197, 8.217828, 0.988775], [6.404624, 6.245458, 1.995184], [6.322411, 9.232358, 2.901722], [8.26925, 7.195641, 4.105708], [6.6937, 5.268216, 13.329222], [7.064988, 8.213825, 12.125236], [5.407226, 6.218399, 11.218698], [8.582302, 9.228356, 10.212289], [6.996077, 7.218823, 9.198976], [5.420527, 5.245033, 8.235955], [8.582302, 8.217828, 7.222642], [6.982776, 6.245458, 6.216233], [7.064988, 9.232358, 5.309695], [7.897961, 3.231498, 14.533209], [0.102424, 1.236072, 15.439747], [0.078447, 4.246029, 16.446156], [7.966873, 2.236497, 17.459469], [6.391323, 0.262707, 18.42249], [0.078447, 3.235501, 0.988775], [7.980174, 1.263132, 1.995184], [7.897961, 4.250032, 2.901722], [0.3915, 2.213315, 4.105708], [8.26925, 0.285889, 13.329222], [8.640538, 3.231498, 12.125236], [6.982776, 1.236072, 11.218698], [0.704552, 4.246029, 10.212289], [8.571627, 2.236497, 9.198976], [6.996077, 0.262707, 8.235955], [0.704552, 3.235501, 7.222642], [8.558326, 1.263132, 6.216233], [8.640538, 4.250032, 5.309695], [0.020211, 8.213825, 14.533209], [1.677974, 6.218399, 15.439747], [1.653997, 9.228356, 16.446156], [0.089123, 7.218823, 17.459469], [7.966873, 5.245033, 18.42249], [1.653997, 8.217828, 0.988775], [0.102424, 6.245458, 1.995184], [0.020211, 9.232358, 2.901722], [1.96705, 7.195641, 4.105708], [0.3915, 5.268216, 13.329222], [0.762788, 8.213825, 12.125236], [8.558326, 6.218399, 11.218698], [2.280102, 9.228356, 10.212289], [0.693877, 7.218823, 9.198976], [8.571627, 5.245033, 8.235955], [2.280102, 8.217828, 7.222642], [0.680576, 6.245458, 6.216233], [0.762788, 9.232358, 5.309695]]}, "relaxed_by_dft_angstrom": {"symbols": ["Mo", "Mo", "Mo", "Mo", "Mo", "Mo", "Mo", "Mo", "Mo", "Mo", "Mo", "Mo", "Mo", "Mo", "Mo", "Mo", "Mo", "Mo", "Mo", "Mo", "Mo", "Mo", "Mo", "Mo", "Mo", "Mo", "Mo", "Mo", "Mo", "Mo", "Mo", "Mo", "Mo", "Mo", "Mo", "Mo", "Mo", "Mo", "Mo", "Mo", "Mo", "Mo", "Mo", "Mo", "Mo", "Mo", "Mo", "Mo", "Mo", "Mo", "Mo", "Mo", "Mo", "Mo", "Mo", "Mo", "Mo", "Mo", "Mo", "Mo", "Mo", "Mo", "Mo", "Mo", "Mo", "Mo", "Mo", "Mo", "Mo", "Mo", "Mo", "Mo", "Mo", "Mo", "Mo", "Mo", "Mo", "Mo", "Mo", "Mo", "Mo", "Mo", "Mo", "Mo", "Mo", "Mo", "Mo", "Mo", "Mo", "Mo", "Mo", "Mo", "Mo", "Mo", "Mo", "Mo", "Mo", "Mo", "Mo", "Mo", "Mo", "Mo", "Mo", "Mo", "Mo", "Mo", "Mo", "Mo"], "cell": [[9.4533, 0.0, 0.0], [0.0, 9.964653, 0.0], [0.0, 0.0, 18.447028]], "positions": [[1.545399, 3.231397, 14.525687], [3.215386, 1.236383, 15.444027], [3.210681, 4.246553, 16.451432], [1.638104, 2.239576, 17.453276], [0.062554, 0.259628, 18.428683], [3.210681, 3.234977, 0.983498], [1.639836, 1.262821, 1.990903], [1.545399, 4.250133, 2.909244], [3.5426, 2.216938, 4.105708], [1.96705, 0.282266, 13.329222], [2.388701, 3.231397, 12.132758], [0.718713, 1.236383, 11.214417], [3.874518, 4.246553, 10.207012], [2.295996, 2.239576, 9.205169], [0.720446, 0.259628, 8.229762], [3.874518, 3.234977, 7.227918], [2.294263, 1.262821, 6.220513], [2.388701, 4.250133, 5.302173], [3.120949, 8.213724, 14.525687], [4.790936, 6.218709, 15.444027], [4.786231, 9.22888, 16.451432], [3.213654, 7.221902, 17.453276], [1.638104, 5.241955, 18.428683], [4.786231, 8.217304, 0.983498], [3.215386, 6.245147, 1.990903], [3.120949, 9.23246, 2.909244], [5.11815, 7.199264, 4.105708], [3.5426, 5.264593, 13.329222], [3.964251, 8.213724, 12.132758], [2.294263, 6.218709, 11.214417], [5.450068, 9.22888, 10.207012], [3.871546, 7.221902, 9.205169], [2.295996, 5.241955, 8.229762], [5.450068, 8.217304, 7.227918], [3.869813, 6.245147, 6.220513], [3.964251, 9.23246, 5.302173], [4.696499, 3.231397, 14.525687], [6.366486, 1.236383, 15.444027], [6.361781, 4.246553, 16.451432], [4.789204, 2.239576, 17.453276], [3.213654, 0.259628, 18.428683], [6.361781, 3.234977, 0.983498], [4.790936, 1.262821, 1.990903], [4.696499, 4.250133, 2.909244], [6.6937, 2.216938, 4.105708], [5.11815, 0.282266, 13.329222], [5.539801, 3.231397, 12.132758], [3.869813, 1.236383, 11.214417], [7.025618, 4.246553, 10.207012], [5.447096, 2.239576, 9.205169], [3.871546, 0.259628, 8.229762], [7.025618, 3.234977, 7.227918], [5.445363, 1.262821, 6.220513], [5.539801, 4.250133, 5.302173], [6.272049, 8.213724, 14.525687], [7.942036, 6.218709, 15.444027], [7.937331, 9.22888, 16.451432], [6.364754, 7.221902, 17.453276], [4.789204, 5.241955, 18.428683], [7.937331, 8.217304, 0.983498], [6.366486, 6.245147, 1.990903], [6.272049, 9.23246, 2.909244], [8.26925, 7.199264, 4.105708], [6.6937, 5.264593, 13.329222], [7.115351, 8.213724, 12.132758], [5.445363, 6.218709, 11.214417], [8.601168, 9.22888, 10.207012], [7.022646, 7.221902, 9.205169], [5.447096, 5.241955, 8.229762], [8.601168, 8.217304, 7.227918], [7.020913, 6.245147, 6.220513], [7.115351, 9.23246, 5.302173], [7.847599, 3.231397, 14.525687], [0.064286, 1.236383, 15.444027], [0.059581, 4.246553, 16.451432], [7.940304, 2.239576, 17.453276], [6.364754, 0.259628, 18.428683], [0.059581, 3.234977, 0.983498], [7.942036, 1.262821, 1.990903], [7.847599, 4.250133, 2.909244], [0.3915, 2.216938, 4.105708], [8.26925, 0.282266, 13.329222], [8.690901, 3.231397, 12.132758], [7.020913, 1.236383, 11.214417], [0.723418, 4.246553, 10.207012], [8.598196, 2.239576, 9.205169], [7.022646, 0.259628, 8.229762], [0.723418, 3.234977, 7.227918], [8.596463, 1.262821, 6.220513], [8.690901, 4.250133, 5.302173], [-0.030151, 8.213724, 14.525687], [1.639836, 6.218709, 15.444027], [1.635131, 9.22888, 16.451432], [0.062554, 7.221902, 17.453276], [7.940304, 5.241955, 18.428683], [1.635131, 8.217304, 0.983498], [0.064286, 6.245147, 1.990903], [-0.030151, 9.23246, 2.909244], [1.96705, 7.199264, 4.105708], [0.3915, 5.264593, 13.329222], [0.813151, 8.213724, 12.132758], [8.596463, 6.218709, 11.214417], [2.298968, 9.22888, 10.207012], [0.720446, 7.221902, 9.205169], [8.598196, 5.241955, 8.229762], [2.298968, 8.217304, 7.227918], [0.718713, 6.245147, 6.220513], [0.813151, 9.23246, 5.302173]]}}, {"cell": "Σ5(310) tilt boundary with one Y", "site": "in place of one Mo, 0.1 Å from site 1, 14 neighbours at 2.74–3.37 Å and the next at 4.07", "energy_from_the_grain_eV": -1.056, "k_mesh": [4, 3, 2], "energy_eV": -535370.2235337831, "stress_GPa": [[2.2905, -0.0, 0.0611], [-0.0, 0.8723, -0.0], [0.0611, -0.0, -1.1537]], "total_site_moment_bohr_magnetons": 0.0, "start_made_by": "relaxation in the learned potential PET-OMat", "start_angstrom": {"symbols": ["Mo", "Mo", "Mo", "Mo", "Mo", "Mo", "Mo", "Mo", "Mo", "Mo", "Mo", "Mo", "Mo", "Mo", "Mo", "Mo", "Mo", "Mo", "Mo", "Mo", "Mo", "Mo", "Mo", "Mo", "Mo", "Mo", "Mo", "Mo", "Mo", "Mo", "Mo", "Mo", "Mo", "Mo", "Mo", "Mo", "Mo", "Mo", "Mo", "Mo", "Mo", "Mo", "Mo", "Mo", "Y", "Mo", "Mo", "Mo", "Mo", "Mo", "Mo", "Mo", "Mo", "Mo", "Mo", "Mo", "Mo", "Mo", "Mo", "Mo", "Mo", "Mo", "Mo", "Mo", "Mo", "Mo", "Mo", "Mo", "Mo", "Mo", "Mo", "Mo", "Mo", "Mo", "Mo", "Mo", "Mo", "Mo", "Mo", "Mo", "Mo", "Mo", "Mo", "Mo", "Mo", "Mo", "Mo", "Mo", "Mo", "Mo", "Mo", "Mo", "Mo", "Mo", "Mo", "Mo", "Mo", "Mo", "Mo", "Mo", "Mo", "Mo", "Mo", "Mo", "Mo", "Mo", "Mo", "Mo"], "cell": [[9.4533, 0.0, 0.0], [0.0, 9.964653, 0.0], [0.0, 0.0, 18.447028]], "positions": [[1.550986, 3.237689, 14.527248], [3.220518, 1.240509, 15.444846], [3.216928, 4.254595, 16.448895], [1.648379, 2.246424, 17.44709], [0.067722, 0.266896, 18.421478], [3.223385, 3.242943, 0.97667], [1.644423, 1.271924, 1.989664], [1.562051, 4.260402, 2.907912], [3.497949, 2.231799, 4.096689], [1.968191, 0.290057, 13.334997], [2.385397, 3.237689, 12.142747], [0.715865, 1.240509, 11.225148], [3.869565, 4.256186, 10.224333], [2.288005, 2.246424, 9.222905], [0.717923, 0.263884, 8.237221], [3.85087, 3.251551, 7.258359], [2.291959, 1.271924, 6.233302], [2.374332, 4.260402, 5.315055], [3.124984, 8.219307, 14.532512], [4.795904, 6.224148, 15.44243], [4.790747, 9.232564, 16.448626], [3.220714, 7.226958, 17.454327], [1.650243, 5.250264, 18.424768], [4.792327, 8.200739, 0.973694], [3.22332, 6.242041, 1.995813], [3.12661, 9.226784, 2.915579], [5.109681, 7.18906, 4.105359], [3.542116, 5.273264, 13.334182], [3.958938, 8.219245, 12.139681], [2.289161, 6.22405, 11.227086], [5.446983, 9.232671, 10.226025], [3.862707, 7.231165, 9.218997], [2.28614, 5.250264, 8.245227], [5.441055, 8.202654, 7.254515], [3.860735, 6.258399, 6.237809], [3.977263, 9.249214, 5.305685], [4.69621, 3.237566, 14.526037], [6.372624, 1.242294, 15.432252], [6.367466, 4.253109, 16.443956], [4.798364, 2.248733, 17.431913], [3.21846, 0.263884, 18.432774], [6.374308, 3.239868, 0.959074], [4.75875, 1.232521, 1.922461], [4.691609, 4.25813, 2.915219], [6.694841, 2.068403, 4.111483], [5.117042, 0.284723, 13.333441], [5.538307, 3.239511, 12.150824], [3.863292, 1.241707, 11.229918], [7.022215, 4.253109, 10.226039], [5.442609, 2.255073, 9.256703], [3.868661, 0.266896, 8.248517], [7.015373, 3.239868, 7.263893], [5.399476, 1.246116, 6.380947], [5.452813, 4.321292, 5.363574], [6.27481, 8.216824, 14.527141], [7.950694, 6.226362, 15.438239], [7.942699, 9.232671, 16.44397], [6.372404, 7.22044, 17.446275], [4.797598, 5.242933, 18.421432], [7.948626, 8.202654, 0.968452], [6.37138, 6.236199, 1.984263], [6.287038, 9.16758, 2.883833], [8.280002, 7.18906, 4.117608], [6.694841, 5.274375, 13.334997], [7.114873, 8.216824, 12.142854], [5.438989, 6.226362, 11.231755], [8.598935, 9.232564, 10.221369], [7.01728, 7.22044, 9.22372], [5.439329, 5.246372, 8.261619], [8.597354, 8.200739, 7.249273], [7.018303, 6.236199, 6.238703], [7.102646, 9.16758, 5.339134], [7.851377, 3.239511, 14.519171], [0.073091, 1.241707, 15.440076], [0.066817, 4.256186, 16.445662], [7.947074, 2.255073, 17.413292], [6.363505, 0.254077, 18.400047], [0.085512, 3.251551, 0.964608], [7.990207, 1.246116, 1.842019], [7.936871, 4.321292, 2.859393], [0.438434, 2.231799, 4.126278], [8.27264, 0.284723, 13.336554], [8.693473, 3.237566, 12.143958], [7.017059, 1.242294, 11.237742], [0.719454, 4.254595, 10.2211], [8.591319, 2.248733, 9.238082], [7.026178, 0.254077, 8.269948], [0.712996, 3.242943, 7.246297], [8.630932, 1.232521, 6.300505], [8.698075, 4.25813, 5.307748], [-0.022555, 8.219245, 14.530314], [1.647221, 6.22405, 15.442908], [1.643123, 9.231373, 16.4392], [0.073676, 7.231165, 17.450998], [7.950355, 5.246372, 18.408376], [1.644927, 8.234717, 0.982523], [0.075647, 6.258399, 1.985157], [-0.040879, 9.249214, 2.917282], [1.968191, 7.20628, 4.111483], [0.394267, 5.273264, 13.335813], [0.8114, 8.219307, 12.137483], [8.593779, 6.224148, 11.227564], [2.293259, 9.231373, 10.230795], [0.71567, 7.226958, 9.215668], [8.592086, 5.242933, 8.248563], [2.291455, 8.234717, 7.240444], [0.713063, 6.242041, 6.227153], [0.809773, 9.226784, 5.307388]]}, "relaxed_by_dft_angstrom": {"symbols": ["Mo", "Mo", "Mo", "Mo", "Mo", "Mo", "Mo", "Mo", "Mo", "Mo", "Mo", "Mo", "Mo", "Mo", "Mo", "Mo", "Mo", "Mo", "Mo", "Mo", "Mo", "Mo", "Mo", "Mo", "Mo", "Mo", "Mo", "Mo", "Mo", "Mo", "Mo", "Mo", "Mo", "Mo", "Mo", "Mo", "Mo", "Mo", "Mo", "Mo", "Mo", "Mo", "Mo", "Mo", "Y", "Mo", "Mo", "Mo", "Mo", "Mo", "Mo", "Mo", "Mo", "Mo", "Mo", "Mo", "Mo", "Mo", "Mo", "Mo", "Mo", "Mo", "Mo", "Mo", "Mo", "Mo", "Mo", "Mo", "Mo", "Mo", "Mo", "Mo", "Mo", "Mo", "Mo", "Mo", "Mo", "Mo", "Mo", "Mo", "Mo", "Mo", "Mo", "Mo", "Mo", "Mo", "Mo", "Mo", "Mo", "Mo", "Mo", "Mo", "Mo", "Mo", "Mo", "Mo", "Mo", "Mo", "Mo", "Mo", "Mo", "Mo", "Mo", "Mo", "Mo", "Mo", "Mo", "Mo"], "cell": [[9.4533, 0.0, 0.0], [0.0, 9.964653, 0.0], [0.0, 0.0, 18.447028]], "positions": [[1.543394, 3.238006, 14.521861], [3.219259, 1.238389, 15.446799], [3.208462, 4.253016, 16.445388], [1.638749, 2.246781, 17.444032], [0.058635, 0.267906, 18.421604], [3.210987, 3.241131, 0.973965], [1.639958, 1.274309, 1.987737], [1.552126, 4.259311, 2.910501], [3.485885, 2.222863, 4.095655], [1.968191, 0.28984, 13.334997], [2.392989, 3.238006, 12.148133], [0.717124, 1.238389, 11.223196], [3.876223, 4.254851, 10.226662], [2.297634, 2.246781, 9.225963], [0.725551, 0.263852, 8.23828], [3.867565, 3.250266, 7.255126], [2.296425, 1.274309, 6.235229], [2.384256, 4.259311, 5.312465], [3.114568, 8.219533, 14.530614], [4.793552, 6.222727, 15.44237], [4.783771, 9.23126, 16.445465], [3.212334, 7.224934, 17.453914], [1.640755, 5.246274, 18.426013], [4.784619, 8.196233, 0.973275], [3.219824, 6.241176, 1.991496], [3.122363, 9.228111, 2.915018], [5.101906, 7.20238, 4.1016], [3.543251, 5.276351, 13.335286], [3.968779, 8.220298, 12.143847], [2.291405, 6.2225, 11.228506], [5.455313, 9.231934, 10.228374], [3.873509, 7.229812, 9.218121], [2.295627, 5.246274, 8.243982], [5.450343, 8.201718, 7.251082], [3.866089, 6.254773, 6.237884], [3.980352, 9.261869, 5.300925], [4.688716, 3.237326, 14.520903], [6.371207, 1.241634, 15.431892], [6.359978, 4.25248, 16.439679], [4.791997, 2.248417, 17.430818], [3.210832, 0.263852, 18.431715], [6.359748, 3.238638, 0.960087], [4.760499, 1.236161, 1.920901], [4.686548, 4.257544, 2.916231], [6.694841, 2.079593, 4.111483], [5.117287, 0.285098, 13.332121], [5.54282, 3.240747, 12.152149], [3.863442, 1.239644, 11.2281], [7.029705, 4.25248, 10.230316], [5.452215, 2.254384, 9.256262], [3.877748, 0.267906, 8.24839], [7.029935, 3.238638, 7.26288], [5.409612, 1.243109, 6.380645], [5.453786, 4.335023, 5.365041], [6.266382, 8.216161, 14.524743], [7.948976, 6.225807, 15.436406], [7.934369, 9.231934, 16.441621], [6.363979, 7.21798, 17.444791], [4.790606, 5.241339, 18.418857], [7.93934, 8.201718, 0.971885], [6.366065, 6.237844, 1.98839], [6.27314, 9.171617, 2.880823], [8.287776, 7.20238, 4.121367], [6.694841, 5.270883, 13.334997], [7.1233, 8.216161, 12.145252], [5.440707, 6.225807, 11.233589], [8.605911, 9.23126, 10.22453], [7.025704, 7.21798, 9.225204], [5.446645, 5.246343, 8.265435], [8.605064, 8.196233, 7.249691], [7.023617, 6.237844, 6.234576], [7.116543, 9.171617, 5.342144], [7.846863, 3.240747, 14.517846], [0.07294, 1.239644, 15.441895], [0.06016, 4.254851, 16.443333], [7.937468, 2.254384, 17.413733], [6.355942, 0.249132, 18.397417], [0.068818, 3.250266, 0.967841], [7.98007, 1.243109, 1.842322], [7.935897, 4.335023, 2.857926], [0.450498, 2.222863, 4.127312], [8.272396, 0.285098, 13.337874], [8.700967, 3.237326, 12.149091], [7.018476, 1.241634, 11.238103], [0.72792, 4.253016, 10.224606], [8.597685, 2.248417, 9.239177], [7.03374, 0.249132, 8.272578], [0.725396, 3.241131, 7.249002], [8.629184, 1.236161, 6.302065], [8.703135, 4.257544, 5.306736], [-0.032396, 8.220298, 14.526148], [1.644978, 6.2225, 15.441489], [1.635534, 9.232631, 16.438431], [0.062873, 7.229812, 17.451874], [7.943038, 5.246343, 18.40456], [1.633504, 8.230094, 0.985607], [0.070294, 6.254773, 1.985083], [-0.043969, 9.261869, 2.922042], [1.968191, 7.205062, 4.111483], [0.393132, 5.276351, 13.334709], [0.821814, 8.219533, 12.13938], [8.59613, 6.222727, 11.227624], [2.300849, 9.232631, 10.231563], [0.724049, 7.224934, 9.216081], [8.599076, 5.241339, 8.251137], [2.302879, 8.230094, 7.237359], [0.716559, 6.241176, 6.231471], [0.81402, 9.228111, 5.307949]]}}, {"cell": "Σ5(310) tilt boundary with one Y", "site": "in place of one Mo, 0.3 Å from site 2, with like sites only 2.54 Å apart, 13 neighbours at 2.59–3.31 Å and the next at 3.67", "energy_from_the_grain_eV": -0.585, "k_mesh": [4, 3, 2], "energy_eV": -535369.7558086776, "stress_GPa": [[2.3925, -0.2474, -0.0173], [-0.2474, 0.8674, 0.5164], [-0.0173, 0.5164, -1.0592]], "total_site_moment_bohr_magnetons": 0.0, "start_made_by": "relaxation in the learned potential PET-OMat", "start_angstrom": {"symbols": ["Mo", "Mo", "Mo", "Mo", "Mo", "Mo", "Mo", "Mo", "Mo", "Mo", "Mo", "Mo", "Mo", "Mo", "Mo", "Mo", "Mo", "Mo", "Mo", "Mo", "Mo", "Mo", "Mo", "Mo", "Mo", "Mo", "Mo", "Mo", "Mo", "Mo", "Mo", "Mo", "Mo", "Mo", "Mo", "Mo", "Mo", "Mo", "Mo", "Mo", "Mo", "Mo", "Mo", "Mo", "Mo", "Mo", "Mo", "Mo", "Mo", "Mo", "Mo", "Mo", "Mo", "Mo", "Mo", "Mo", "Mo", "Mo", "Mo", "Mo", "Mo", "Y", "Mo", "Mo", "Mo", "Mo", "Mo", "Mo", "Mo", "Mo", "Mo", "Mo", "Mo", "Mo", "Mo", "Mo", "Mo", "Mo", "Mo", "Mo", "Mo", "Mo", "Mo", "Mo", "Mo", "Mo", "Mo", "Mo", "Mo", "Mo", "Mo", "Mo", "Mo", "Mo", "Mo", "Mo", "Mo", "Mo", "Mo", "Mo", "Mo", "Mo", "Mo", "Mo", "Mo", "Mo", "Mo", "Mo"], "cell": [[9.4533, 0.0, 0.0], [0.0, 9.964653, 0.0], [0.0, 0.0, 18.447028]], "positions": [[1.547253, 3.250881, 14.523577], [3.213636, 1.26396, 15.428042], [3.208465, 4.282673, 16.445351], [1.633416, 2.274778, 17.435192], [0.056904, 0.297584, 18.414439], [3.209949, 3.271873, 0.963662], [1.633554, 1.30199, 1.96925], [1.551305, 4.268645, 2.911714], [3.577774, 2.168881, 4.102897], [1.967594, 0.287878, 13.328023], [2.39602, 3.219674, 12.139431], [0.721715, 1.219865, 11.216904], [3.879585, 4.221797, 10.217728], [2.302521, 2.212072, 9.209423], [0.731202, 0.235552, 8.239202], [3.877227, 3.190604, 7.240452], [2.306662, 1.223548, 6.211108], [2.39888, 4.211069, 5.305153], [3.123049, 8.234359, 14.533897], [4.789263, 6.245566, 15.438109], [4.782669, 9.264798, 16.433337], [3.211283, 7.255234, 17.454981], [1.631724, 5.291427, 18.417874], [4.74574, 8.242769, 0.934012], [3.219177, 6.266673, 1.991998], [3.036722, 9.252505, 2.931707], [5.08657, 6.993255, 4.193422], [3.541229, 5.273729, 13.3338], [3.970585, 8.203265, 12.148221], [2.292535, 6.202445, 11.217745], [5.455564, 9.209865, 10.226082], [3.876205, 7.195364, 9.233172], [2.301019, 5.207295, 8.244237], [5.442947, 8.172285, 7.2795], [3.867608, 6.198977, 6.2675], [3.942785, 9.149501, 5.335833], [4.696745, 3.257768, 14.515288], [6.365547, 1.263008, 15.434936], [6.362118, 4.281128, 16.44002], [4.786935, 2.284558, 17.406278], [3.196331, 0.291753, 18.404406], [6.371059, 3.2959, 0.95922], [4.725066, 1.393557, 1.862892], [4.703022, 4.270271, 2.914216], [6.737164, 2.325659, 4.123278], [5.118252, 0.289874, 13.326608], [5.546103, 3.219023, 12.13607], [3.870087, 1.22105, 11.216499], [7.033937, 4.221391, 10.218175], [5.453916, 2.20953, 9.209372], [3.88017, 0.229871, 8.239357], [7.034486, 3.193542, 7.244392], [5.457652, 1.216699, 6.204308], [5.52006, 4.212853, 5.332813], [6.273911, 8.2359, 14.526767], [7.938306, 6.246128, 15.439394], [7.932131, 9.265472, 16.437667], [6.362737, 7.258825, 17.442461], [4.787642, 5.271676, 18.420972], [7.952672, 8.250976, 0.951379], [6.365984, 6.289948, 1.972426], [6.170614, 9.404116, 3.095183], [8.306199, 7.180025, 4.13949], [6.695775, 5.270287, 13.330188], [7.123928, 8.201247, 12.145294], [5.442757, 6.202138, 11.226542], [8.610133, 9.208096, 10.223431], [7.029281, 7.190106, 9.235122], [5.45548, 5.202341, 8.254057], [8.61489, 8.178299, 7.272588], [7.024954, 6.183228, 6.24897], [7.149853, 9.134403, 5.493325], [7.851445, 3.255069, 14.51981], [0.061612, 1.262937, 15.43086], [0.059856, 4.28297, 16.446844], [7.940372, 2.282078, 17.425144], [6.360158, 0.295739, 18.421182], [0.065357, 3.27469, 0.975085], [7.988115, 1.376382, 1.939813], [7.855798, 4.314687, 2.909249], [0.417055, 2.212786, 4.110694], [8.27276, 0.284808, 13.328367], [8.699155, 3.215999, 12.137404], [7.023014, 1.222632, 11.226452], [0.730198, 4.21999, 10.214332], [8.605262, 2.21342, 9.212343], [7.029203, 0.238446, 8.268973], [0.731455, 3.202357, 7.231035], [8.612414, 1.235061, 6.227753], [8.698149, 4.233555, 5.314894], [-0.026418, 8.232132, 14.5377], [1.637751, 6.24199, 15.42182], [1.630207, 9.257711, 16.448839], [0.054886, 7.259326, 17.464149], [7.934079, 5.276404, 18.421288], [1.627929, 8.250838, 0.984251], [0.069193, 6.276608, 1.989778], [-0.013117, 9.266063, 2.898241], [1.970568, 7.173626, 4.118297], [0.393157, 5.268756, 13.332794], [0.822627, 8.202065, 12.149756], [8.596972, 6.201041, 11.224473], [2.305012, 9.208705, 10.220861], [0.733877, 7.191162, 9.23463], [8.60729, 5.21031, 8.245136], [2.296208, 8.186486, 7.247506], [0.727038, 6.209899, 6.238258], [0.808898, 9.198797, 5.313755]]}, "relaxed_by_dft_angstrom": {"symbols": ["Mo", "Mo", "Mo", "Mo", "Mo", "Mo", "Mo", "Mo", "Mo", "Mo", "Mo", "Mo", "Mo", "Mo", "Mo", "Mo", "Mo", "Mo", "Mo", "Mo", "Mo", "Mo", "Mo", "Mo", "Mo", "Mo", "Mo", "Mo", "Mo", "Mo", "Mo", "Mo", "Mo", "Mo", "Mo", "Mo", "Mo", "Mo", "Mo", "Mo", "Mo", "Mo", "Mo", "Mo", "Mo", "Mo", "Mo", "Mo", "Mo", "Mo", "Mo", "Mo", "Mo", "Mo", "Mo", "Mo", "Mo", "Mo", "Mo", "Mo", "Mo", "Y", "Mo", "Mo", "Mo", "Mo", "Mo", "Mo", "Mo", "Mo", "Mo", "Mo", "Mo", "Mo", "Mo", "Mo", "Mo", "Mo", "Mo", "Mo", "Mo", "Mo", "Mo", "Mo", "Mo", "Mo", "Mo", "Mo", "Mo", "Mo", "Mo", "Mo", "Mo", "Mo", "Mo", "Mo", "Mo", "Mo", "Mo", "Mo", "Mo", "Mo", "Mo", "Mo", "Mo", "Mo", "Mo", "Mo"], "cell": [[9.4533, 0.0, 0.0], [0.0, 9.964653, 0.0], [0.0, 0.0, 18.447028]], "positions": [[1.544654, 3.25096, 14.520367], [3.213804, 1.267118, 15.428434], [3.206517, 4.284445, 16.443615], [1.63526, 2.27278, 17.434225], [0.060997, 0.295654, 18.408952], [3.209686, 3.270345, 0.964444], [1.643028, 1.303831, 1.965633], [1.554877, 4.263609, 2.910063], [3.591005, 2.176294, 4.102573], [1.964362, 0.292873, 13.32388], [2.393015, 3.225402, 12.140699], [0.714804, 1.219715, 11.218117], [3.878961, 4.221013, 10.219614], [2.302047, 2.209198, 9.211029], [0.727146, 0.234728, 8.242836], [3.879174, 3.190095, 7.238168], [2.303544, 1.222538, 6.214898], [2.401029, 4.217468, 5.298961], [3.123287, 8.240019, 14.536445], [4.792009, 6.249185, 15.437836], [4.779812, 9.267652, 16.427497], [3.212351, 7.257123, 17.454784], [1.63397, 5.291295, 18.416643], [4.741388, 8.246126, 0.931352], [3.2198, 6.267001, 1.989188], [3.032656, 9.255772, 2.944455], [5.091227, 7.002002, 4.215654], [3.533146, 5.278715, 13.33465], [3.977508, 8.197657, 12.154806], [2.289797, 6.198411, 11.213926], [5.455293, 9.210676, 10.230201], [3.874937, 7.195719, 9.234366], [2.298314, 5.204098, 8.248227], [5.444311, 8.176195, 7.278963], [3.86782, 6.193939, 6.274213], [3.920546, 9.138256, 5.349437], [4.69327, 3.262264, 14.510198], [6.366284, 1.267631, 15.428863], [6.360322, 4.280409, 16.43552], [4.78698, 2.281788, 17.405036], [3.198532, 0.291044, 18.405738], [6.367728, 3.292298, 0.957895], [4.737295, 1.395715, 1.873137], [4.714952, 4.266374, 2.911612], [6.75775, 2.308282, 4.12055], [5.113252, 0.292527, 13.325374], [5.543393, 3.222688, 12.134788], [3.863856, 1.2194, 11.221078], [7.033493, 4.219666, 10.218535], [5.453122, 2.208773, 9.211979], [3.879252, 0.231007, 8.245026], [7.038183, 3.192653, 7.241405], [5.453142, 1.218064, 6.213907], [5.527045, 4.215593, 5.33258], [6.272438, 8.238141, 14.522404], [7.940616, 6.250455, 15.440181], [7.927911, 9.269223, 16.43115], [6.362124, 7.257469, 17.439811], [4.788973, 5.269393, 18.417936], [7.948016, 8.253056, 0.945118], [6.368656, 6.290513, 1.964148], [6.193097, 9.396913, 3.088758], [8.317891, 7.176656, 4.131364], [6.688229, 5.271499, 13.331618], [7.130026, 8.199335, 12.148531], [5.440146, 6.2007, 11.223955], [8.610251, 9.204514, 10.226591], [7.026869, 7.190827, 9.233327], [5.455783, 5.203384, 8.255725], [8.608433, 8.180939, 7.264983], [7.023918, 6.182771, 6.25303], [7.133368, 9.137898, 5.488917], [7.848381, 3.258688, 14.516316], [0.064826, 1.265224, 15.428658], [0.05827, 4.281603, 16.447131], [7.939597, 2.281635, 17.423436], [6.364674, 0.294208, 18.413498], [0.063282, 3.272494, 0.973008], [7.996305, 1.373997, 1.933548], [7.847672, 4.322959, 2.909795], [0.428464, 2.214859, 4.114891], [8.269961, 0.285837, 13.326513], [8.697208, 3.216517, 12.135448], [7.017551, 1.221048, 11.228365], [0.72883, 4.218825, 10.213298], [8.604084, 2.211258, 9.212191], [7.02805, 0.238668, 8.27156], [0.731954, 3.19912, 7.225222], [8.610049, 1.22919, 6.218003], [8.695841, 4.239164, 5.310485], [-0.028483, 8.234726, 14.538549], [1.639809, 6.248237, 15.417367], [1.628281, 9.258398, 16.449671], [0.05638, 7.258027, 17.461328], [7.934471, 5.275271, 18.418823], [1.62842, 8.251025, 0.983846], [0.071903, 6.276216, 1.987945], [-0.010855, 9.266891, 2.905415], [1.979166, 7.171076, 4.124379], [0.382698, 5.265498, 13.332113], [0.829051, 8.199642, 12.158127], [8.592947, 6.195808, 11.222077], [2.305266, 9.207158, 10.228585], [0.731073, 7.190737, 9.237607], [8.604956, 5.209748, 8.243404], [2.293774, 8.187851, 7.255776], [0.728957, 6.206893, 6.246744], [0.804282, 9.192537, 5.319088]]}}, {"cell": "clean Σ5(210) tilt boundary", "k_mesh": [4, 5, 2], "energy_eV": -417259.3642981963, "stress_GPa": [[2.1112, -0.0, -0.0], [-0.0, 2.8849, 0.6803], [-0.0, 0.6803, 0.0646]], "total_site_moment_bohr_magnetons": 0.0, "start_made_by": "relaxation in the learned potential PET-OMat", "start_angstrom": {"symbols": ["Mo", "Mo", "Mo", "Mo", "Mo", "Mo", "Mo", "Mo", "Mo", "Mo", "Mo", "Mo", "Mo", "Mo", "Mo", "Mo", "Mo", "Mo", "Mo", "Mo", "Mo", "Mo", "Mo", "Mo", "Mo", "Mo", "Mo", "Mo", "Mo", "Mo", "Mo", "Mo", "Mo", "Mo", "Mo", "Mo", "Mo", "Mo", "Mo", "Mo", "Mo", "Mo", "Mo", "Mo", "Mo", "Mo", "Mo", "Mo", "Mo", "Mo", "Mo", "Mo", "Mo", "Mo", "Mo", "Mo", "Mo", "Mo", "Mo", "Mo", "Mo", "Mo", "Mo", "Mo", "Mo", "Mo", "Mo", "Mo", "Mo", "Mo", "Mo", "Mo", "Mo", "Mo", "Mo", "Mo", "Mo", "Mo", "Mo", "Mo", "Mo", "Mo", "Mo", "Mo"], "cell": [[9.4533, 0.0, 0.0], [0.0, 7.046074, -0.0], [0.0, -3.053299, 20.233088]], "positions": [[2.997783, 3.640136, 15.778866], [1.420515, 1.489416, 16.31053], [2.972782, -0.55738, 17.06934], [1.408091, 4.330616, 17.81642], [2.986838, 2.212335, 18.487894], [1.411616, 0.116367, 19.184777], [2.984653, -1.9943, 19.892651], [1.409103, 5.977842, 0.371061], [2.987166, 3.867176, 1.078935], [1.411288, 1.771207, 1.775817], [2.983641, -0.347074, 2.447291], [1.397232, 4.540922, 3.194372], [2.996065, 2.494126, 3.953182], [1.422233, 0.343406, 4.484846], [1.345103, -1.209489, 15.034734], [1.476311, 3.193314, 13.77445], [9.368434, 0.974636, 13.608447], [1.586668, -1.137845, 12.573951], [9.403434, 3.758377, 11.776877], [1.529087, 1.619054, 11.233586], [9.423526, -0.430827, 10.546249], [1.545776, 4.414369, 9.717463], [9.406837, 2.364488, 9.030125], [1.525684, 0.225165, 8.486834], [0.011118, 5.121387, 7.689761], [1.490684, 3.008906, 6.655264], [9.354061, 0.790228, 6.489261], [2.920653, 5.193031, 5.228978], [6.148883, 3.640136, 15.778866], [4.571615, 1.489416, 16.31053], [6.123882, -0.55738, 17.06934], [4.559191, 4.330616, 17.81642], [6.137938, 2.212335, 18.487894], [4.562716, 0.116367, 19.184777], [6.135753, -1.9943, 19.892651], [4.560203, 5.977842, 0.371061], [6.138266, 3.867176, 1.078935], [4.562388, 1.771207, 1.775817], [6.134741, -0.347074, 2.447291], [4.548332, 4.540922, 3.194372], [6.147165, 2.494126, 3.953182], [4.573333, 0.343406, 4.484846], [4.496203, -1.209489, 15.034734], [4.627411, 3.193314, 13.77445], [3.066234, 0.974636, 13.608447], [4.737768, -1.137845, 12.573951], [3.101234, 3.758377, 11.776877], [4.680187, 1.619054, 11.233586], [3.121326, -0.430827, 10.546249], [4.696876, 4.414369, 9.717463], [3.104637, 2.364488, 9.030125], [4.676784, 0.225165, 8.486834], [3.162218, 5.121387, 7.689761], [4.641784, 3.008906, 6.655264], [3.051861, 0.790228, 6.489261], [6.071753, 5.193031, 5.228978], [9.299983, 3.640136, 15.778866], [7.722715, 1.489416, 16.31053], [9.274982, -0.55738, 17.06934], [7.710291, 4.330616, 17.81642], [9.289038, 2.212335, 18.487894], [7.713816, 0.116367, 19.184777], [9.286853, -1.9943, 19.892651], [7.711303, 5.977842, 0.371061], [9.289366, 3.867176, 1.078935], [7.713488, 1.771207, 1.775817], [9.285841, -0.347074, 2.447291], [7.699432, 4.540922, 3.194372], [9.298265, 2.494126, 3.953182], [7.724433, 0.343406, 4.484846], [7.647303, -1.209489, 15.034734], [7.778511, 3.193314, 13.77445], [6.217334, 0.974636, 13.608447], [7.888868, -1.137845, 12.573951], [6.252334, 3.758377, 11.776877], [7.831287, 1.619054, 11.233586], [6.272426, -0.430827, 10.546249], [7.847976, 4.414369, 9.717463], [6.255737, 2.364488, 9.030125], [7.827884, 0.225165, 8.486834], [6.313318, 5.121387, 7.689761], [7.792884, 3.008906, 6.655264], [6.202961, 0.790228, 6.489261], [9.222853, 5.193031, 5.228978]]}, "relaxed_by_dft_angstrom": {"symbols": ["Mo", "Mo", "Mo", "Mo", "Mo", "Mo", "Mo", "Mo", "Mo", "Mo", "Mo", "Mo", "Mo", "Mo", "Mo", "Mo", "Mo", "Mo", "Mo", "Mo", "Mo", "Mo", "Mo", "Mo", "Mo", "Mo", "Mo", "Mo", "Mo", "Mo", "Mo", "Mo", "Mo", "Mo", "Mo", "Mo", "Mo", "Mo", "Mo", "Mo", "Mo", "Mo", "Mo", "Mo", "Mo", "Mo", "Mo", "Mo", "Mo", "Mo", "Mo", "Mo", "Mo", "Mo", "Mo", "Mo", "Mo", "Mo", "Mo", "Mo", "Mo", "Mo", "Mo", "Mo", "Mo", "Mo", "Mo", "Mo", "Mo", "Mo", "Mo", "Mo", "Mo", "Mo", "Mo", "Mo", "Mo", "Mo", "Mo", "Mo", "Mo", "Mo", "Mo", "Mo"], "cell": [[9.4533, 0.0, 0.0], [0.0, 7.046074, 0.0], [0.0, -3.053299, 20.233088]], "positions": [[2.954539, 3.603822, 15.80185], [1.395892, 1.450351, 16.31299], [2.915157, -0.58458, 17.067866], [1.364966, 4.325785, 17.814678], [2.950247, 2.198098, 18.488725], [1.375812, 0.106427, 19.184645], [2.944017, -1.994581, 19.902513], [1.368467, 5.978123, 0.361198], [2.951362, 3.877115, 1.079066], [1.374697, 1.785444, 1.774987], [2.940516, -0.342243, 2.449033], [1.339607, 4.568123, 3.195846], [2.971442, 2.533191, 3.950722], [1.378989, 0.37972, 4.461862], [1.226199, -1.214053, 15.004457], [1.498674, 3.257589, 13.785637], [9.393061, 1.011698, 13.588055], [1.709827, -1.13447, 12.574357], [9.481789, 3.753177, 11.771745], [1.596245, 1.622353, 11.228971], [9.508416, -0.436899, 10.548384], [1.630666, 4.420441, 9.715327], [9.473995, 2.361189, 9.034741], [1.604039, 0.230365, 8.491966], [0.134277, 5.118012, 7.689355], [1.515311, 2.971844, 6.675657], [9.376424, 0.725953, 6.478075], [2.801749, 5.197595, 5.259254], [6.105639, 3.603822, 15.80185], [4.546992, 1.450351, 16.31299], [6.066257, -0.58458, 17.067866], [4.516066, 4.325785, 17.814678], [6.101347, 2.198098, 18.488725], [4.526912, 0.106427, 19.184645], [6.095117, -1.994581, 19.902513], [4.519567, 5.978123, 0.361198], [6.102462, 3.877115, 1.079066], [4.525797, 1.785444, 1.774987], [6.091616, -0.342243, 2.449033], [4.490707, 4.568123, 3.195846], [6.122542, 2.533191, 3.950722], [4.530089, 0.37972, 4.461862], [4.377299, -1.214053, 15.004457], [4.649774, 3.257589, 13.785637], [3.090861, 1.011698, 13.588055], [4.860927, -1.13447, 12.574357], [3.179589, 3.753177, 11.771745], [4.747345, 1.622353, 11.228971], [3.206216, -0.436899, 10.548384], [4.781766, 4.420441, 9.715327], [3.171795, 2.361189, 9.034741], [4.755139, 0.230365, 8.491966], [3.285377, 5.118012, 7.689355], [4.666411, 2.971844, 6.675657], [3.074224, 0.725953, 6.478075], [5.952849, 5.197595, 5.259254], [9.256739, 3.603822, 15.80185], [7.698092, 1.450351, 16.31299], [9.217357, -0.58458, 17.067866], [7.667166, 4.325785, 17.814678], [9.252447, 2.198098, 18.488725], [7.678012, 0.106427, 19.184645], [9.246217, -1.994581, 19.902513], [7.670667, 5.978123, 0.361198], [9.253562, 3.877115, 1.079066], [7.676897, 1.785444, 1.774987], [9.242716, -0.342243, 2.449033], [7.641807, 4.568123, 3.195846], [9.273642, 2.533191, 3.950722], [7.681189, 0.37972, 4.461862], [7.528399, -1.214053, 15.004457], [7.800874, 3.257589, 13.785637], [6.241961, 1.011698, 13.588055], [8.012027, -1.13447, 12.574357], [6.330689, 3.753177, 11.771745], [7.898445, 1.622353, 11.228971], [6.357316, -0.436899, 10.548384], [7.932866, 4.420441, 9.715327], [6.322895, 2.361189, 9.034741], [7.906239, 0.230365, 8.491966], [6.436477, 5.118012, 7.689355], [7.817511, 2.971844, 6.675657], [6.225324, 0.725953, 6.478075], [9.103949, 5.197595, 5.259254]]}}, {"cell": "Σ5(210) tilt boundary with one Y", "site": "in place of one Mo, 0.2 Å from site 2, 16 neighbours at 2.94–3.56 Å and the next at 4.56", "energy_from_the_grain_eV": -1.932, "k_mesh": [4, 5, 2], "energy_eV": -416151.74435566884, "stress_GPa": [[0.3406, -0.0129, 0.4753], [-0.0129, 0.8954, 0.6058], [0.4753, 0.6058, -1.9349]], "total_site_moment_bohr_magnetons": 0.0, "start_made_by": "relaxation in the learned potential PET-OMat", "start_angstrom": {"symbols": ["Mo", "Mo", "Mo", "Mo", "Mo", "Mo", "Mo", "Mo", "Mo", "Mo", "Mo", "Mo", "Mo", "Mo", "Mo", "Mo", "Mo", "Mo", "Mo", "Mo", "Mo", "Mo", "Mo", "Mo", "Mo", "Mo", "Mo", "Mo", "Mo", "Mo", "Mo", "Mo", "Mo", "Mo", "Mo", "Mo", "Mo", "Mo", "Mo", "Mo", "Mo", "Mo", "Mo", "Mo", "Mo", "Mo", "Mo", "Mo", "Mo", "Mo", "Mo", "Mo", "Mo", "Y", "Mo", "Mo", "Mo", "Mo", "Mo", "Mo", "Mo", "Mo", "Mo", "Mo", "Mo", "Mo", "Mo", "Mo", "Mo", "Mo", "Mo", "Mo", "Mo", "Mo", "Mo", "Mo", "Mo", "Mo", "Mo", "Mo", "Mo", "Mo", "Mo", "Mo"], "cell": [[9.4533, 0.0, 0.0], [0.0, 7.046074, 0.0], [0.0, -3.053299, 20.233088]], "positions": [[2.974214, 3.620054, 15.805599], [1.416451, 1.465958, 16.315871], [2.950178, -0.567419, 17.06911], [1.393805, 4.343289, 17.810584], [2.979991, 2.214421, 18.481577], [1.407116, 0.123294, 19.173752], [2.97666, -1.978612, 19.895148], [1.403683, 6.002245, 0.337025], [2.99013, 3.894718, 1.055225], [1.412323, 1.808106, 1.760925], [2.979267, -0.344765, 2.431754], [1.3778, 4.600757, 3.127178], [2.959759, 2.525034, 3.87672], [1.395555, 0.412927, 4.438778], [1.290403, -1.211485, 15.02057], [1.488007, 3.245744, 13.802627], [9.373344, 1.005186, 13.636388], [1.636266, -1.145176, 12.593778], [9.44146, 3.737877, 11.801272], [1.555333, 1.611667, 11.253187], [9.455277, -0.459154, 10.575745], [1.568838, 4.403739, 9.762083], [9.428763, 2.335089, 9.071005], [1.556351, 0.208888, 8.526602], [0.045606, 5.073869, 7.679652], [1.462945, 2.916357, 6.791099], [9.368471, 0.640726, 6.488629], [2.665961, 5.229082, 5.26299], [6.123656, 3.620228, 15.80567], [4.567093, 1.464742, 16.3164], [6.09974, -0.56713, 17.068053], [4.545365, 4.338447, 17.815727], [6.129615, 2.214431, 18.481458], [4.556549, 0.121354, 19.178116], [6.124875, -1.978, 19.893602], [4.551898, 5.989582, 0.359496], [6.125188, 3.894893, 1.055033], [4.5579, 1.795432, 1.767484], [6.124101, -0.342863, 2.427782], [4.534194, 4.575353, 3.24004], [6.195511, 2.522806, 3.873704], [4.557108, 0.358411, 4.451443], [4.436092, -1.209074, 15.021799], [4.638227, 3.252183, 13.805111], [3.071778, 1.008576, 13.617508], [4.789654, -1.145798, 12.590729], [3.141793, 3.746431, 11.805321], [4.703273, 1.613053, 11.260137], [3.15467, -0.449476, 10.594859], [4.725342, 4.414378, 9.736456], [3.099229, 2.329335, 9.091118], [4.712348, 0.240573, 8.519184], [3.10895, 5.164658, 7.776707], [4.643129, 3.065795, 6.470656], [3.041585, 0.600432, 6.478876], [6.255706, 5.241612, 5.243122], [9.275552, 3.621678, 15.803272], [7.717855, 1.466093, 16.315209], [9.251494, -0.564628, 17.061201], [7.697122, 4.343531, 17.810078], [9.281601, 2.214459, 18.479306], [7.706546, 0.12325, 19.172746], [9.277703, -1.975091, 19.88596], [7.700791, 6.002674, 0.335704], [9.284842, 3.895279, 1.056941], [7.704332, 1.807625, 1.758993], [9.278991, -0.318041, 2.42344], [7.695699, 4.600263, 3.121905], [9.304109, 2.566759, 3.958302], [7.720512, 0.415574, 4.43701], [7.58468, -1.21111, 15.019419], [7.788149, 3.247563, 13.80209], [6.221276, 1.008742, 13.615272], [7.942061, -1.144534, 12.593515], [6.288119, 3.74615, 11.803833], [7.851689, 1.612138, 11.253464], [6.303016, -0.450438, 10.592823], [7.881055, 4.403605, 9.76064], [6.30439, 2.329422, 9.089337], [7.868738, 0.208671, 8.527329], [6.429197, 5.157944, 7.765865], [7.826387, 2.915018, 6.791958], [6.242221, 0.598602, 6.480901], [9.184548, 5.160495, 5.250788]]}, "relaxed_by_dft_angstrom": {"symbols": ["Mo", "Mo", "Mo", "Mo", "Mo", "Mo", "Mo", "Mo", "Mo", "Mo", "Mo", "Mo", "Mo", "Mo", "Mo", "Mo", "Mo", "Mo", "Mo", "Mo", "Mo", "Mo", "Mo", "Mo", "Mo", "Mo", "Mo", "Mo", "Mo", "Mo", "Mo", "Mo", "Mo", "Mo", "Mo", "Mo", "Mo", "Mo", "Mo", "Mo", "Mo", "Mo", "Mo", "Mo", "Mo", "Mo", "Mo", "Mo", "Mo", "Mo", "Mo", "Mo", "Mo", "Y", "Mo", "Mo", "Mo", "Mo", "Mo", "Mo", "Mo", "Mo", "Mo", "Mo", "Mo", "Mo", "Mo", "Mo", "Mo", "Mo", "Mo", "Mo", "Mo", "Mo", "Mo", "Mo", "Mo", "Mo", "Mo", "Mo", "Mo", "Mo", "Mo", "Mo"], "cell": [[9.4533, 0.0, 0.0], [0.0, 7.046074, 0.0], [0.0, -3.053299, 20.233088]], "positions": [[2.958379, 3.627942, 15.798493], [1.397304, 1.47425, 16.314246], [2.924603, -0.564099, 17.06429], [1.37203, 4.343303, 17.806415], [2.961622, 2.216718, 18.477842], [1.392785, 0.1242, 19.172342], [2.96174, -1.984252, 19.890091], [1.390345, 5.997643, 0.338057], [2.973449, 3.886635, 1.047369], [1.402021, 1.801597, 1.759521], [2.973949, -0.352328, 2.433418], [1.391113, 4.589323, 3.132366], [2.950026, 2.511583, 3.876078], [1.396086, 0.393261, 4.444959], [1.248495, -1.208315, 15.022918], [1.484309, 3.239002, 13.800559], [9.381879, 0.998271, 13.64879], [1.688691, -1.147106, 12.604193], [9.457857, 3.735503, 11.799756], [1.572477, 1.605582, 11.260019], [9.481947, -0.459934, 10.583564], [1.586252, 4.398368, 9.778783], [9.444656, 2.330917, 9.069313], [1.564153, 0.203175, 8.531533], [0.067356, 5.084596, 7.706172], [1.480428, 2.939546, 6.812635], [9.367319, 0.693035, 6.4883], [2.688387, 5.227142, 5.263991], [6.107822, 3.627401, 15.797662], [4.546804, 1.472512, 16.312301], [6.074558, -0.562795, 17.061969], [4.523796, 4.338616, 17.812853], [6.110282, 2.217053, 18.476214], [4.539365, 0.121311, 19.175885], [6.111281, -1.980984, 19.883229], [4.537656, 5.989213, 0.354748], [6.113099, 3.889051, 1.043447], [4.546214, 1.786515, 1.756976], [6.12377, -0.345168, 2.41577], [4.532938, 4.56003, 3.225234], [6.196387, 2.508805, 3.856896], [4.562904, 0.355888, 4.450644], [4.398227, -1.206044, 15.026957], [4.636559, 3.243814, 13.801456], [3.084134, 1.002634, 13.639432], [4.844253, -1.146347, 12.602717], [3.159294, 3.744673, 11.809784], [4.72203, 1.60664, 11.268509], [3.181525, -0.448168, 10.606356], [4.74311, 4.413398, 9.734753], [3.114909, 2.324996, 9.105441], [4.71494, 0.238622, 8.517457], [3.081113, 5.19083, 7.801003], [4.650152, 3.091127, 6.463291], [3.046405, 0.630346, 6.470781], [6.31408, 5.27029, 5.189053], [9.258668, 3.630675, 15.799129], [7.699674, 1.474981, 16.313188], [9.226139, -0.557584, 17.055915], [7.676229, 4.343825, 17.805004], [9.2638, 2.216429, 18.476774], [7.690404, 0.125128, 19.168553], [9.264412, -1.976849, 19.879443], [7.688062, 6.000791, 0.331843], [9.273079, 3.892251, 1.059036], [7.692878, 1.801048, 1.750524], [9.27637, -0.323818, 2.423904], [7.699759, 4.584562, 3.106827], [9.304198, 2.575588, 3.964487], [7.73008, 0.405828, 4.435997], [7.550523, -1.207272, 15.024451], [7.785193, 3.242335, 13.797512], [6.228631, 0.997845, 13.632238], [7.992041, -1.147174, 12.607357], [6.304262, 3.740153, 11.800913], [7.87018, 1.599391, 11.257838], [6.332173, -0.457839, 10.594945], [7.894676, 4.396831, 9.775373], [6.320588, 2.322063, 9.08974], [7.875128, 0.187597, 8.526256], [6.442612, 5.149026, 7.747168], [7.847551, 2.939032, 6.808235], [6.230922, 0.612263, 6.477936], [9.185708, 5.167553, 5.260349]]}}], "run_times": ["r²SCAN equation of state in the DFT code (1 atoms): 13 s on 16 vCPUs (Intel Xeon).", "vibrations with the learned potential PET-OMat (128 atoms): 84 s on 16 vCPUs (AMD EPYC).", "search for sites, and vibrations, with the learned potential PET-OMat, 4 runs (84 to 128 atoms): 74 to 203 s each on 16 vCPUs (AMD EPYC, Intel Xeon).", "r²SCAN relaxation, 7 runs (84 to 128 atoms): 46 to 926 s each on 16 vCPUs (AMD EPYC, Intel Xeon).", "search for the boundary's structure with the learned potential PET-OMat, 3 runs (84 to 108 atoms): 34 to 50 s each on 16 vCPUs (AMD EPYC).", "r²SCAN relaxation, 3 runs (96 atoms): 144 to 678 s each on 60 vCPUs (AMD EPYC, Intel Xeon)."]}